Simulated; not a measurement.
{"material": "Zn in hcp Co at 400 K", "family": "solutes at the grain boundaries of liners, plugs and other chip metals", "design": {"metal": "hcp Co", "solute": "Zn", "kelvin": 400}, "subject": "A solute's segregation to high-angle grain boundaries of a metal", "method": "The DFT code: r²SCAN with PAW at 420 eV and Gaussian smearing of 0.2 eV, extrapolated to none, with spin where the host is Co, and a starting spin on solutes that may keep one. One solute lies in a crystal of 96 to 128 atoms, or at one of three high-angle boundaries in a periodic bicrystal of 80 to 112. The learned potential PET-OMat (or PET-MAD, for Ti, and for O and F in Co, Mo and W) picks up to four sites at each, and DFT relaxes them. The boundaries' widths, the harmonic vibrations and the thermal expansion come from such a potential. White and Coghlan's isotherm combines the sites. Each energy is corrected, from DFT's stress, for the strain that the cell would release if the grain could swell or the boundary widen. The boundary's stiffness is the potential's.", "check_against_measurements": {"summary": "No usable free energy of one solute was found measured in any of these metals, so the checks are on others. On fourteen pairs in Cu, Ni, Al, Pt and Nb, the change between two solutes was 0.28 eV off, against 0.46 for predicting no change, and on ten in Fe it was 0.55 against 0.35, mostly since P and S were 1.1 and 0.7 eV too strong, with nearly every large change in the right direction. The measured values were about 0.6 of ours, so the error grows with the strength. Four pairs in hcp metals were checked, which is too few for a verdict. Ca and Y in Mg (−0.37 and −0.25 eV) were near the −0.32 and −0.27 that we derived from single boundaries' profiles (Mouhib 2024, whose own value from the peak is about −0.16, and Robson 2016). Co and Cr in Zr were too strong by 1.2 and 0.5 eV, against tracer diffusion's −0.07 and 0 (Corvalán Moya 2007), and the cause is unchecked. In an as-grown Ru film, which needn't be at equilibrium, one impurity that segregates in our calculation wasn't enriched at the boundaries (Wang and co-workers). Nothing checks the deepest site or the added volume, and the clean boundaries' energies, which the reports print, failed a check against hot metals, by threefold in W and Mo.", "properties": {"free energy of segregation to the boundaries": {"bar": "unchecked", "least_change_taken_as_resolved": "0.7 eV"}}, "failed": {"a clean boundary's energy": "an error in a change of 0.60 in the logarithm, against a bar of 0.30 and 0.50 for predicting no change"}}, "limits": "Three ordered boundaries stand for a polycrystal's. The sites fill independently, so solutes neither attract nor repel one another, beyond their own images 5 to 10 Å away. Whether the solute would dissolve or precipitate isn't tested. A site is set aside if the boundary rebuilds around it and stays so without the solute. In the small cell one grain can slide about 1 Å towards a solute. Such sites are kept, and their number is rough. A solute with no preference comes out near −0.05 eV, since the sites that are counted can make several monolayers. The boundaries in Ti, hcp Co and Au include twins or other boundaries of low energy, since some that are more general rebuild in the potential. r²SCAN in the DFT code gives hcp Co a fault of −75 mJ/m², against a measured 27 (Korner 1983), and magnetises Pd, which is held nonmagnetic here. The causes are unchecked. A solute with spin starts from one state in each cell, and no lower one is sought. In test cells of non-magnetic metals, of which only Cu's had a grain boundary, other starts lowered none by more than 0.13 eV, except Co in Au (0.7 eV). At the twist boundaries of Ti and hcp Co, the k-mesh lacks some of the cell's symmetry along its long axis, which the DFT code may warn of. The effect wasn't measured.", "values": [{"property": "volume that one dissolved atom adds", "value": 2.614, "unit": "Å³"}, {"property": "free energy of segregation to the boundaries", "value": -0.058, "unit": "eV"}, {"property": "segregation energy at the deepest site that was calculated", "value": -0.183, "unit": "eV"}], "free_energy_of_segregation_eV_by_kelvin": {"400": -0.058, "500": -0.061, "600": -0.064, "700": -0.068, "800": -0.071, "900": -0.075}, "report": "Co is hcp here, with a = 2.471 Å, c = 4.017 Å and a bulk modulus of 233 GPa, and is ferromagnetic, with 1.88 µB an atom.\nIn the grain, Zn (in place of one Co, 12 neighbours at 2.49 Å and the next at 3.50) changes the volume by +2.61 Å³, or +25% of one Co atom's. The learned potential PET-OMat relaxed that cell, and r²SCAN relaxed it further.\nThe energy to move one Zn from the grain to each site, without vibrations, so that a negative one attracts it. The learned potential PET-OMat picked and first relaxed these sites, and r²SCAN in the DFT code relaxed them further wherever its forces asked for that. A site's number names a place in that clean boundary, and is the same for every solute in this metal. Its count can take in other sites that are nearly alike.\n  (11-22) twin, clean 0.46 J/m² at 0 K:\n    -0.10 eV, counted as 9.9 sites/nm² (in place of one Co, 0.0 Å from site 3, with like sites only 2.48 Å apart, 12 neighbours at 2.51–2.57 Å and the next at 3.45)\n    -0.03 eV, counted as 19.8 sites/nm² (in place of one Co, 0.0 Å from site 1, with like sites only 2.31 Å apart, 11 neighbours at 2.38–2.56 Å and the next at 3.37)\n    +0.02 eV, counted as 49.5 sites/nm² (in place of one Co, 0.0 Å from site 2, with like sites only 2.46 Å apart, 12 neighbours at 2.46–2.56 Å and the next at 3.42)\n    Sites set aside, since the metal stayed rebuilt in the potential once the solute was gone: 1.\n  (10-13) twin, clean 0.31 J/m² at 0 K:\n    -0.18 eV, counted as 5.3 sites/nm² (in place of one Co, 0.0 Å from site 4, with like sites only 2.47 Å apart, 12 neighbours at 2.51–2.57 Å and the next at 3.51)\n    -0.02 eV, counted as 21.4 sites/nm² (in place of one Co, 0.0 Å from site 2, with like sites only 2.47 Å apart, 12 neighbours at 2.45–2.59 Å and the next at 3.43)\n    -0.01 eV, counted as 10.7 sites/nm² (in place of one Co, 0.0 Å from site 1, with like sites only 2.33 Å apart, 11 neighbours at 2.39–2.51 Å and the next at 3.38)\n  Σ7(0001) twist, clean 0.39 J/m² at 0 K:\n    +0.07 eV, counted as 16.2 sites/nm² (in place of one Co, 0.2 Å from site 1, with like sites only 2.26 Å apart, 10 neighbours at 2.31–2.55 Å and the next at 2.97)\n    +0.12 eV, counted as 5.4 sites/nm² (in place of one Co, 0.1 Å from site 3, 12 neighbours at 2.45–2.54 Å and the next at 3.49)\n    +0.14 eV, counted as 16.2 sites/nm² (in place of one Co, 0.1 Å from site 2, with like sites only 2.35 Å apart, 12 neighbours at 2.34–2.83 Å and the next at 3.13)\n    Sites set aside, since the metal stayed rebuilt in the potential once the solute was gone: 1.\nTo the three boundaries together, at 400 K and a quarter of a monolayer, the free energy of segregation is -0.06 eV. It would be -0.07 without the vibrations and thermal expansion, which are the learned potential's, on the structures that it relaxed.", "cells": [{"cell": "clean grain", "dft_version": "0.2.0", "k_mesh": [7, 7, 5], "energy_eV": -492626.2541884353, "stress_GPa": [[-0.0817, 0.0, -0.0], [0.0, -0.0817, -0.0], [-0.0, -0.0, -0.3744]], "total_site_moment_bohr_magnetons": 180.86, "start_made_by": "the ideal lattice", "start_angstrom": {"symbols": ["Co", "Co", "Co", "Co", "Co", "Co", "Co", "Co", "Co", "Co", "Co", "Co", "Co", "Co", "Co", "Co", "Co", "Co", "Co", "Co", "Co", "Co", "Co", "Co", "Co", "Co", "Co", "Co", "Co", "Co", "Co", "Co", "Co", "Co", "Co", "Co", "Co", "Co", "Co", "Co", "Co", "Co", "Co", "Co", "Co", "Co", "Co", "Co", "Co", "Co", "Co", "Co", "Co", "Co", "Co", "Co", "Co", "Co", "Co", "Co", "Co", "Co", "Co", "Co", "Co", "Co", "Co", "Co", "Co", "Co", "Co", "Co", "Co", "Co", "Co", "Co", "Co", "Co", "Co", "Co", "Co", "Co", "Co", "Co", "Co", "Co", "Co", "Co", "Co", "Co", "Co", "Co", "Co", "Co", "Co", "Co"], "cell": [[9.8848, 0.0, 0.0], [-4.9424, 8.560488, 0.0], [0.0, 0.0, 12.0507]], "positions": [[0.0, 0.0, 0.0], [0.0, 1.426748, 2.00845], [0.0, 0.0, 4.0169], [0.0, 1.426748, 6.02535], [0.0, 0.0, 8.0338], [0.0, 1.426748, 10.04225], [-1.2356, 2.140122, 0.0], [-1.2356, 3.56687, 2.00845], [-1.2356, 2.140122, 4.0169], [-1.2356, 3.56687, 6.02535], [-1.2356, 2.140122, 8.0338], [-1.2356, 3.56687, 10.04225], [-2.4712, 4.280244, 0.0], [-2.4712, 5.706992, 2.00845], [-2.4712, 4.280244, 4.0169], [-2.4712, 5.706992, 6.02535], [-2.4712, 4.280244, 8.0338], [-2.4712, 5.706992, 10.04225], [-3.7068, 6.420366, 0.0], [-3.7068, 7.847114, 2.00845], [-3.7068, 6.420366, 4.0169], [-3.7068, 7.847114, 6.02535], [-3.7068, 6.420366, 8.0338], [-3.7068, 7.847114, 10.04225], [2.4712, 0.0, 0.0], [2.4712, 1.426748, 2.00845], [2.4712, 0.0, 4.0169], [2.4712, 1.426748, 6.02535], [2.4712, 0.0, 8.0338], [2.4712, 1.426748, 10.04225], [1.2356, 2.140122, 0.0], [1.2356, 3.56687, 2.00845], [1.2356, 2.140122, 4.0169], [1.2356, 3.56687, 6.02535], [1.2356, 2.140122, 8.0338], [1.2356, 3.56687, 10.04225], [0.0, 4.280244, 0.0], [0.0, 5.706992, 2.00845], [0.0, 4.280244, 4.0169], [0.0, 5.706992, 6.02535], [0.0, 4.280244, 8.0338], [0.0, 5.706992, 10.04225], [-1.2356, 6.420366, 0.0], [-1.2356, 7.847114, 2.00845], [-1.2356, 6.420366, 4.0169], [-1.2356, 7.847114, 6.02535], [-1.2356, 6.420366, 8.0338], [-1.2356, 7.847114, 10.04225], [4.9424, 0.0, 0.0], [4.9424, 1.426748, 2.00845], [4.9424, 0.0, 4.0169], [4.9424, 1.426748, 6.02535], [4.9424, 0.0, 8.0338], [4.9424, 1.426748, 10.04225], [3.7068, 2.140122, 0.0], [3.7068, 3.56687, 2.00845], [3.7068, 2.140122, 4.0169], [3.7068, 3.56687, 6.02535], [3.7068, 2.140122, 8.0338], [3.7068, 3.56687, 10.04225], [2.4712, 4.280244, 0.0], [2.4712, 5.706992, 2.00845], [2.4712, 4.280244, 4.0169], [2.4712, 5.706992, 6.02535], [2.4712, 4.280244, 8.0338], [2.4712, 5.706992, 10.04225], [1.2356, 6.420366, 0.0], [1.2356, 7.847114, 2.00845], [1.2356, 6.420366, 4.0169], [1.2356, 7.847114, 6.02535], [1.2356, 6.420366, 8.0338], [1.2356, 7.847114, 10.04225], [7.4136, 0.0, 0.0], [7.4136, 1.426748, 2.00845], [7.4136, 0.0, 4.0169], [7.4136, 1.426748, 6.02535], [7.4136, 0.0, 8.0338], [7.4136, 1.426748, 10.04225], [6.178, 2.140122, 0.0], [6.178, 3.56687, 2.00845], [6.178, 2.140122, 4.0169], [6.178, 3.56687, 6.02535], [6.178, 2.140122, 8.0338], [6.178, 3.56687, 10.04225], [4.9424, 4.280244, 0.0], [4.9424, 5.706992, 2.00845], [4.9424, 4.280244, 4.0169], [4.9424, 5.706992, 6.02535], [4.9424, 4.280244, 8.0338], [4.9424, 5.706992, 10.04225], [3.7068, 6.420366, 0.0], [3.7068, 7.847114, 2.00845], [3.7068, 6.420366, 4.0169], [3.7068, 7.847114, 6.02535], [3.7068, 6.420366, 8.0338], [3.7068, 7.847114, 10.04225]]}, "relaxed_by_dft_angstrom": {"symbols": ["Co", "Co", "Co", "Co", "Co", "Co", "Co", "Co", "Co", "Co", "Co", "Co", "Co", "Co", "Co", "Co", "Co", "Co", "Co", "Co", "Co", "Co", "Co", "Co", "Co", "Co", "Co", "Co", "Co", "Co", "Co", "Co", "Co", "Co", "Co", "Co", "Co", "Co", "Co", "Co", "Co", "Co", "Co", "Co", "Co", "Co", "Co", "Co", "Co", "Co", "Co", "Co", "Co", "Co", "Co", "Co", "Co", "Co", "Co", "Co", "Co", "Co", "Co", "Co", "Co", "Co", "Co", "Co", "Co", "Co", "Co", "Co", "Co", "Co", "Co", "Co", "Co", "Co", "Co", "Co", "Co", "Co", "Co", "Co", "Co", "Co", "Co", "Co", "Co", "Co", "Co", "Co", "Co", "Co", "Co", "Co"], "cell": [[9.8848, 0.0, 0.0], [-4.9424, 8.560488, 0.0], [0.0, 0.0, 12.0507]], "positions": [[-0.0, 0.0, -0.0], [-0.0, 1.426748, 2.00845], [-0.0, 0.0, 4.0169], [-0.0, 1.426748, 6.02535], [-0.0, 0.0, 8.0338], [-0.0, 1.426748, 10.04225], [-1.2356, 2.140122, -0.0], [-1.2356, 3.56687, 2.00845], [-1.2356, 2.140122, 4.0169], [-1.2356, 3.56687, 6.02535], [-1.2356, 2.140122, 8.0338], [-1.2356, 3.56687, 10.04225], [-2.4712, 4.280244, -0.0], [-2.4712, 5.706992, 2.00845], [-2.4712, 4.280244, 4.0169], [-2.4712, 5.706992, 6.02535], [-2.4712, 4.280244, 8.0338], [-2.4712, 5.706992, 10.04225], [-3.7068, 6.420366, -0.0], [-3.7068, 7.847114, 2.00845], [-3.7068, 6.420366, 4.0169], [-3.7068, 7.847114, 6.02535], [-3.7068, 6.420366, 8.0338], [-3.7068, 7.847114, 10.04225], [2.4712, 0.0, -0.0], [2.4712, 1.426748, 2.00845], [2.4712, 0.0, 4.0169], [2.4712, 1.426748, 6.02535], [2.4712, 0.0, 8.0338], [2.4712, 1.426748, 10.04225], [1.2356, 2.140122, -0.0], [1.2356, 3.56687, 2.00845], [1.2356, 2.140122, 4.0169], [1.2356, 3.56687, 6.02535], [1.2356, 2.140122, 8.0338], [1.2356, 3.56687, 10.04225], [-0.0, 4.280244, -0.0], [-0.0, 5.706992, 2.00845], [-0.0, 4.280244, 4.0169], [-0.0, 5.706992, 6.02535], [-0.0, 4.280244, 8.0338], [-0.0, 5.706992, 10.04225], [-1.2356, 6.420366, -0.0], [-1.2356, 7.847114, 2.00845], [-1.2356, 6.420366, 4.0169], [-1.2356, 7.847114, 6.02535], [-1.2356, 6.420366, 8.0338], [-1.2356, 7.847114, 10.04225], [4.9424, 0.0, -0.0], [4.9424, 1.426748, 2.00845], [4.9424, 0.0, 4.0169], [4.9424, 1.426748, 6.02535], [4.9424, 0.0, 8.0338], [4.9424, 1.426748, 10.04225], [3.7068, 2.140122, -0.0], [3.7068, 3.56687, 2.00845], [3.7068, 2.140122, 4.0169], [3.7068, 3.56687, 6.02535], [3.7068, 2.140122, 8.0338], [3.7068, 3.56687, 10.04225], [2.4712, 4.280244, -0.0], [2.4712, 5.706992, 2.00845], [2.4712, 4.280244, 4.0169], [2.4712, 5.706992, 6.02535], [2.4712, 4.280244, 8.0338], [2.4712, 5.706992, 10.04225], [1.2356, 6.420366, -0.0], [1.2356, 7.847114, 2.00845], [1.2356, 6.420366, 4.0169], [1.2356, 7.847114, 6.02535], [1.2356, 6.420366, 8.0338], [1.2356, 7.847114, 10.04225], [7.4136, 0.0, -0.0], [7.4136, 1.426748, 2.00845], [7.4136, 0.0, 4.0169], [7.4136, 1.426748, 6.02535], [7.4136, 0.0, 8.0338], [7.4136, 1.426748, 10.04225], [6.178, 2.140122, -0.0], [6.178, 3.56687, 2.00845], [6.178, 2.140122, 4.0169], [6.178, 3.56687, 6.02535], [6.178, 2.140122, 8.0338], [6.178, 3.56687, 10.04225], [4.9424, 4.280244, -0.0], [4.9424, 5.706992, 2.00845], [4.9424, 4.280244, 4.0169], [4.9424, 5.706992, 6.02535], [4.9424, 4.280244, 8.0338], [4.9424, 5.706992, 10.04225], [3.7068, 6.420366, -0.0], [3.7068, 7.847114, 2.00845], [3.7068, 6.420366, 4.0169], [3.7068, 7.847114, 6.02535], [3.7068, 6.420366, 8.0338], [3.7068, 7.847114, 10.04225]]}}, {"cell": "grain with one Zn", "site": "in place of one Co, 12 neighbours at 2.49 Å and the next at 3.50", "energy_from_the_grain_eV": 0.0, "dft_version": "0.2.0", "k_mesh": [7, 7, 5], "energy_eV": -490820.1956284177, "stress_GPa": [[-0.707, -0.0, -0.0], [-0.0, -0.707, -0.0], [-0.0, -0.0, -0.9126]], "total_site_moment_bohr_magnetons": 178.86, "start_made_by": "relaxation in the learned potential PET-OMat", "start_angstrom": {"symbols": ["Zn", "Co", "Co", "Co", "Co", "Co", "Co", "Co", "Co", "Co", "Co", "Co", "Co", "Co", "Co", "Co", "Co", "Co", "Co", "Co", "Co", "Co", "Co", "Co", "Co", "Co", "Co", "Co", "Co", "Co", "Co", "Co", "Co", "Co", "Co", "Co", "Co", "Co", "Co", "Co", "Co", "Co", "Co", "Co", "Co", "Co", "Co", "Co", "Co", "Co", "Co", "Co", "Co", "Co", "Co", "Co", "Co", "Co", "Co", "Co", "Co", "Co", "Co", "Co", "Co", "Co", "Co", "Co", "Co", "Co", "Co", "Co", "Co", "Co", "Co", "Co", "Co", "Co", "Co", "Co", "Co", "Co", "Co", "Co", "Co", "Co", "Co", "Co", "Co", "Co", "Co", "Co", "Co", "Co", "Co", "Co"], "cell": [[9.8848, 0.0, 0.0], [-4.9424, 8.560488, 0.0], [0.0, 0.0, 12.0507]], "positions": [[0.000944, 0.003896, 0.004883], [0.000944, 1.445494, 2.055195], [0.000944, 0.003896, 4.035623], [0.000944, 1.433538, 6.030233], [0.000944, 0.003896, 8.024843], [0.000944, 1.445494, 10.005271], [-1.246558, 2.174155, 0.004883], [-1.234998, 3.574642, 2.017288], [-1.236602, 2.146491, 4.024719], [-1.234494, 3.572129, 6.030233], [-1.236602, 2.146491, 8.035747], [-1.234998, 3.574642, 10.043178], [-2.468209, 4.285322, 0.004883], [-2.467071, 5.708654, 2.017288], [-2.47072, 4.283873, 4.02475], [-2.468995, 5.710348, 6.030233], [-2.47072, 4.283873, 8.035717], [-2.467071, 5.708654, 10.043178], [-3.685707, 6.398887, 0.004883], [-3.692996, 7.843586, 2.055195], [-3.704688, 6.421341, 4.024719], [-3.70335, 7.849563, 6.030233], [-3.704688, 6.421341, 8.035747], [-3.692996, 7.843586, 10.005271], [2.504194, -0.000865, 0.004883], [2.472525, 1.430864, 2.009552], [2.475258, 0.004345, 4.024719], [2.472462, 1.430828, 6.030233], [2.475258, 0.004345, 8.035747], [2.472525, 1.430864, 10.050914], [1.248446, 2.174155, 0.004883], [1.236886, 3.574642, 2.017288], [1.23849, 2.146491, 4.024719], [1.236382, 3.572129, 6.030233], [1.23849, 2.146491, 8.035747], [1.236886, 3.574642, 10.043178], [0.000944, 4.29023, 0.004883], [0.000944, 5.710888, 2.016605], [0.000944, 4.284939, 4.023476], [0.000944, 5.710888, 6.030233], [0.000944, 4.284939, 8.03699], [0.000944, 5.710888, 10.043861], [-1.229382, 6.421217, 0.004883], [-1.231128, 7.849369, 2.017288], [-1.233964, 6.423863, 4.023476], [-1.233557, 7.850189, 6.030233], [-1.233964, 6.423863, 8.03699], [-1.231128, 7.849369, 10.043178], [4.943344, 0.001533, 0.004883], [4.943344, 1.430169, 2.015433], [4.943344, 0.004432, 4.02475], [4.943344, 1.431368, 6.030233], [4.943344, 0.004432, 8.035717], [4.943344, 1.430169, 10.045033], [3.711215, 2.146022, 0.004883], [3.707332, 3.571004, 2.015433], [3.707345, 2.143788, 4.020975], [3.708371, 3.570405, 6.030233], [3.707345, 2.143788, 8.039491], [3.707332, 3.571004, 10.045033], [2.470098, 4.285322, 0.004883], [2.468959, 5.708654, 2.017288], [2.472608, 4.283873, 4.02475], [2.470883, 5.710348, 6.030233], [2.472608, 4.283873, 8.035717], [2.468959, 5.708654, 10.043178], [1.23127, 6.421217, 0.004883], [1.233017, 7.849369, 2.017288], [1.235852, 6.423863, 4.023476], [1.235445, 7.850189, 6.030233], [1.235852, 6.423863, 8.03699], [1.233017, 7.849369, 10.043178], [7.382494, -0.000865, 0.004883], [7.414163, 1.430864, 2.009552], [7.41143, 0.004345, 4.024719], [7.414226, 1.430828, 6.030233], [7.41143, 0.004345, 8.035747], [7.414163, 1.430864, 10.050914], [6.175474, 2.146022, 0.004883], [6.179356, 3.571004, 2.015433], [6.179343, 2.143788, 4.020975], [6.178317, 3.570405, 6.030233], [6.179343, 2.143788, 8.039491], [6.179356, 3.571004, 10.045033], [4.943344, 4.280133, 0.004883], [4.943344, 5.710448, 2.009552], [4.943344, 4.284601, 4.020975], [4.943344, 5.710521, 6.030233], [4.943344, 4.284601, 8.039491], [4.943344, 5.710448, 10.050914], [3.687596, 6.398887, 0.004883], [3.694884, 7.843586, 2.055195], [3.706576, 6.421341, 4.024719], [3.705238, 7.849563, 6.030233], [3.706576, 6.421341, 8.035747], [3.694884, 7.843586, 10.005271]]}, "relaxed_by_dft_angstrom": {"symbols": ["Zn", "Co", "Co", "Co", "Co", "Co", "Co", "Co", "Co", "Co", "Co", "Co", "Co", "Co", "Co", "Co", "Co", "Co", "Co", "Co", "Co", "Co", "Co", "Co", "Co", "Co", "Co", "Co", "Co", "Co", "Co", "Co", "Co", "Co", "Co", "Co", "Co", "Co", "Co", "Co", "Co", "Co", "Co", "Co", "Co", "Co", "Co", "Co", "Co", "Co", "Co", "Co", "Co", "Co", "Co", "Co", "Co", "Co", "Co", "Co", "Co", "Co", "Co", "Co", "Co", "Co", "Co", "Co", "Co", "Co", "Co", "Co", "Co", "Co", "Co", "Co", "Co", "Co", "Co", "Co", "Co", "Co", "Co", "Co", "Co", "Co", "Co", "Co", "Co", "Co", "Co", "Co", "Co", "Co", "Co", "Co"], "cell": [[9.8848, 0.0, 0.0], [-4.9424, 8.560488, 0.0], [0.0, 0.0, 12.0507]], "positions": [[0.000944, 0.003896, 0.004883], [0.000944, 1.440212, 2.042781], [0.000944, 0.003896, 4.071716], [0.000944, 1.438482, 6.030233], [0.000944, 0.003896, 7.98875], [0.000944, 1.440212, 10.017685], [-1.238363, 2.167782, 0.004883], [-1.235869, 3.575805, 2.013306], [-1.236241, 2.14396, 4.010404], [-1.236582, 3.571365, 6.030233], [-1.236241, 2.14396, 8.050062], [-1.235869, 3.575805, 10.04716], [-2.474725, 4.28156, 0.004883], [-2.466499, 5.707318, 2.013306], [-2.468925, 4.284909, 4.020136], [-2.470701, 5.708921, 6.030233], [-2.468925, 4.284909, 8.04033], [-2.466499, 5.707318, 10.04716], [-3.687129, 6.40917, 0.004883], [-3.69757, 7.846227, 2.042781], [-3.706699, 6.422918, 4.010404], [-3.699068, 7.847091, 6.030233], [-3.706699, 6.422918, 8.050062], [-3.69757, 7.846227, 10.017685], [2.494578, -0.004775, 0.004883], [2.478479, 1.434302, 2.0179], [2.472887, 0.005298, 4.010404], [2.470336, 1.429601, 6.030233], [2.472887, 0.005298, 8.050062], [2.478479, 1.434302, 10.042566], [1.240251, 2.167782, 0.004883], [1.237757, 3.575805, 2.013306], [1.238129, 2.14396, 4.010404], [1.23847, 3.571365, 6.030233], [1.238129, 2.14396, 8.050062], [1.237757, 3.575805, 10.04716], [0.000944, 4.295266, 0.004883], [0.000944, 5.710888, 2.022285], [0.000944, 4.284053, 4.028602], [0.000944, 5.710888, 6.030233], [0.000944, 4.284053, 8.031864], [0.000944, 5.710888, 10.038181], [-1.225021, 6.4187, 0.004883], [-1.229686, 7.849542, 2.013306], [-1.234731, 6.424306, 4.028602], [-1.233175, 7.852379, 6.030233], [-1.234731, 6.424306, 8.031864], [-1.229686, 7.849542, 10.04716], [4.943344, 0.009057, 0.004883], [4.943344, 1.431515, 2.014229], [4.943344, 0.002359, 4.020136], [4.943344, 1.430294, 6.030233], [4.943344, 0.002359, 8.04033], [4.943344, 1.431515, 10.046237], [3.71156, 2.146222, 0.004883], [3.708498, 3.570331, 2.014229], [3.708181, 2.144271, 4.02706], [3.70744, 3.570942, 6.030233], [3.708181, 2.144271, 8.033406], [3.708498, 3.570331, 10.046237], [2.476613, 4.28156, 0.004883], [2.468387, 5.707318, 2.013306], [2.470813, 4.284909, 4.020136], [2.472589, 5.708921, 6.030233], [2.470813, 4.284909, 8.04033], [2.468387, 5.707318, 10.04716], [1.226909, 6.4187, 0.004883], [1.231574, 7.849542, 2.013306], [1.236619, 6.424306, 4.028602], [1.235063, 7.852379, 6.030233], [1.236619, 6.424306, 8.031864], [1.231574, 7.849542, 10.04716], [7.39211, -0.004775, 0.004883], [7.408209, 1.434302, 2.0179], [7.413801, 0.005298, 4.010404], [7.416352, 1.429601, 6.030233], [7.413801, 0.005298, 8.050062], [7.408209, 1.434302, 10.042566], [6.175128, 2.146222, 0.004883], [6.17819, 3.570331, 2.014229], [6.178507, 2.144271, 4.02706], [6.179248, 3.570942, 6.030233], [6.178507, 2.144271, 8.033406], [6.17819, 3.570331, 10.046237], [4.943344, 4.279734, 0.004883], [4.943344, 5.703574, 2.0179], [4.943344, 4.283635, 4.02706], [4.943344, 5.712976, 6.030233], [4.943344, 4.283635, 8.033406], [4.943344, 5.703574, 10.042566], [3.689017, 6.40917, 0.004883], [3.699458, 7.846227, 2.042781], [3.708587, 6.422918, 4.010404], [3.700956, 7.847091, 6.030233], [3.708587, 6.422918, 8.050062], [3.699458, 7.846227, 10.017685]]}}, {"cell": "clean (11-22) twin boundary", "dft_version": "0.2.0", "k_mesh": [5, 5, 2], "energy_eV": -410519.5424346271, "stress_GPa": [[1.3604, -0.0, -0.0], [-0.0, 0.4799, -0.1752], [-0.0, -0.1752, 0.0908]], "total_site_moment_bohr_magnetons": 152.52, "start_made_by": "relaxation in the learned potential PET-OMat", "start_angstrom": {"symbols": ["Co", "Co", "Co", "Co", "Co", "Co", "Co", "Co", "Co", "Co", "Co", "Co", "Co", "Co", "Co", "Co", "Co", "Co", "Co", "Co", "Co", "Co", "Co", "Co", "Co", "Co", "Co", "Co", "Co", "Co", "Co", "Co", "Co", "Co", "Co", "Co", "Co", "Co", "Co", "Co", "Co", "Co", "Co", "Co", "Co", "Co", "Co", "Co", "Co", "Co", "Co", "Co", "Co", "Co", "Co", "Co", "Co", "Co", "Co", "Co", "Co", "Co", "Co", "Co", "Co", "Co", "Co", "Co", "Co", "Co", "Co", "Co", "Co", "Co", "Co", "Co", "Co", "Co", "Co", "Co"], "cell": [[4.280244, 4.716176, -0.0], [-4.280244, 4.716176, -0.0], [0.0, 0.786029, 21.322806]], "positions": [[0.723944, 2.575243, 16.57412], [1.429356, 4.933331, 16.57412], [-1.423323, 6.639956, 17.659697], [-0.703622, 8.998044, 17.659697], [-3.556902, 5.983425, 18.693677], [1.429957, 3.625337, 18.693677], [2.86173, 5.321001, 19.757704], [-0.70843, 7.679089, 19.757704], [0.722395, 4.665199, 20.803039], [-2.849339, 7.023287, 20.803039], [2.862517, 3.218918, 0.538792], [-0.709217, 5.577006, 0.538792], [0.721608, 2.563116, 1.584127], [-2.848552, 4.921204, 1.584127], [-1.41678, 6.616868, 2.648154], [3.570079, 4.25878, 2.648154], [0.716799, 1.244161, 3.682134], [1.4365, 3.602249, 3.682134], [-1.416178, 5.308874, 4.767712], [-0.710766, 7.666962, 4.767712], [3.580911, 5.60091, 15.579038], [-1.427612, 7.958998, 15.579038], [0.703545, 3.863299, 14.423604], [-2.830489, 6.221387, 14.423604], [-1.425213, 7.945922, 13.262714], [-0.701731, 5.587834, 13.262714], [0.724181, 2.568097, 12.275909], [1.429119, 4.926185, 12.275909], [-1.421159, 6.626844, 11.177672], [-0.705785, 8.984932, 11.177672], [0.718963, 1.257273, 10.164159], [1.434337, 3.615361, 10.164159], [-1.415941, 5.31602, 9.065922], [-0.711003, 7.674108, 9.065922], [0.714909, 4.65437, 8.079118], [1.438391, 2.296283, 8.079118], [2.843667, 4.020818, 6.918227], [-0.690367, 6.378906, 6.918227], [1.440789, 2.283207, 5.762793], [-3.567734, 4.641295, 5.762793], [0.723944, 7.291419, 16.57412], [-2.850888, 4.933331, 16.57412], [2.856921, 6.639956, 17.659697], [-0.703622, 4.281868, 17.659697], [0.723342, 5.983425, 18.693677], [1.429957, 8.341513, 18.693677], [-1.418514, 5.321001, 19.757704], [-0.70843, 2.962913, 19.757704], [0.722395, 9.381375, 20.803039], [1.430905, 7.023287, 20.803039], [-1.417727, 3.218918, 0.538792], [-0.709217, 0.86083, 0.538792], [0.721608, 7.279292, 1.584127], [1.431692, 4.921204, 1.584127], [-1.41678, 1.900692, 2.648154], [-0.710165, 4.25878, 2.648154], [0.716799, 5.960337, 3.682134], [-2.843743, 3.602249, 3.682134], [2.864065, 5.308874, 4.767712], [-0.710766, 2.950786, 4.767712], [-0.699333, 5.60091, 15.579038], [-1.427612, 3.242822, 15.579038], [0.703545, 8.579475, 14.423604], [1.449755, 6.221387, 14.423604], [-1.425213, 3.229747, 13.262714], [3.578513, 5.587834, 13.262714], [0.724181, 7.284273, 12.275909], [-2.851125, 4.926185, 12.275909], [2.859085, 6.626844, 11.177672], [-0.705785, 4.268756, 11.177672], [0.718963, 5.973449, 10.164159], [-2.845907, 3.615361, 10.164159], [2.864303, 5.31602, 9.065922], [-0.711003, 2.957932, 9.065922], [-3.565335, 4.65437, 8.079118], [1.438391, 7.012458, 8.079118], [-1.436577, 4.020818, 6.918227], [-0.690367, 1.66273, 6.918227], [1.440789, 6.999383, 5.762793], [0.71251, 4.641295, 5.762793]]}, "relaxed_by_dft_angstrom": {"symbols": ["Co", "Co", "Co", "Co", "Co", "Co", "Co", "Co", "Co", "Co", "Co", "Co", "Co", "Co", "Co", "Co", "Co", "Co", "Co", "Co", "Co", "Co", "Co", "Co", "Co", "Co", "Co", "Co", "Co", "Co", "Co", "Co", "Co", "Co", "Co", "Co", "Co", "Co", "Co", "Co", "Co", "Co", "Co", "Co", "Co", "Co", "Co", "Co", "Co", "Co", "Co", "Co", "Co", "Co", "Co", "Co", "Co", "Co", "Co", "Co", "Co", "Co", "Co", "Co", "Co", "Co", "Co", "Co", "Co", "Co", "Co", "Co", "Co", "Co", "Co", "Co", "Co", "Co", "Co", "Co"], "cell": [[4.280244, 4.716176, 0.0], [-4.280244, 4.716176, 0.0], [0.0, 0.786029, 21.322806]], "positions": [[0.732962, 2.529974, 16.562484], [1.420337, 4.888062, 16.562484], [-1.426936, 6.599823, 17.658093], [-0.700009, 8.957911, 17.658093], [-3.56011, 5.962594, 18.68955], [1.433165, 3.604506, 18.68955], [2.861705, 5.31477, 19.758347], [-0.708406, 7.672858, 19.758347], [0.724321, 4.660887, 20.80102], [-2.851266, 7.018975, 20.80102], [2.864443, 3.22323, 0.540811], [-0.711144, 5.581318, 0.540811], [0.721583, 2.569347, 1.583484], [-2.848528, 4.927435, 1.583484], [-1.419988, 6.637699, 2.652281], [3.573287, 4.279611, 2.652281], [0.713186, 1.284294, 3.683738], [1.440113, 3.642382, 3.683738], [-1.40716, 5.354143, 4.779347], [-0.719785, 7.712231, 4.779347], [3.563577, 5.572901, 15.574572], [-1.410278, 7.930989, 15.574572], [0.697778, 3.814383, 14.421093], [-2.824722, 6.172471, 14.421093], [-1.410593, 7.943969, 13.262418], [-0.716351, 5.585881, 13.262418], [0.733114, 2.537089, 12.284213], [1.420186, 4.895177, 12.284213], [-1.429402, 6.611504, 11.176826], [-0.697543, 8.969592, 11.176826], [0.71072, 1.272613, 10.165005], [1.442579, 3.630701, 10.165005], [-1.407008, 5.347028, 9.057618], [-0.719936, 7.705116, 9.057618], [0.729529, 4.656324, 8.079413], [1.423771, 2.298236, 8.079413], [2.8379, 4.069734, 6.920738], [-0.6846, 6.427822, 6.920738], [1.423455, 2.311216, 5.76726], [-3.5504, 4.669304, 5.76726], [0.732962, 7.24615, 16.562484], [-2.859907, 4.888062, 16.562484], [2.853308, 6.599823, 17.658093], [-0.700009, 4.241735, 17.658093], [0.720134, 5.962594, 18.68955], [1.433165, 8.320682, 18.68955], [-1.418539, 5.31477, 19.758347], [-0.708406, 2.956682, 19.758347], [0.724321, 9.377063, 20.80102], [1.428978, 7.018975, 20.80102], [-1.415801, 3.22323, 0.540811], [-0.711144, 0.865142, 0.540811], [0.721583, 7.285523, 1.583484], [1.431716, 4.927435, 1.583484], [-1.419988, 1.921523, 2.652281], [-0.706957, 4.279611, 2.652281], [0.713186, 6.00047, 3.683738], [-2.840131, 3.642382, 3.683738], [2.873084, 5.354143, 4.779347], [-0.719785, 2.996055, 4.779347], [-0.716667, 5.572901, 15.574572], [-1.410278, 3.214813, 15.574572], [0.697778, 8.530559, 14.421093], [1.455522, 6.172471, 14.421093], [-1.410593, 3.227793, 13.262418], [3.563893, 5.585881, 13.262418], [0.733114, 7.253265, 12.284213], [-2.860058, 4.895177, 12.284213], [2.850842, 6.611504, 11.176826], [-0.697543, 4.253416, 11.176826], [0.71072, 5.988789, 10.165005], [-2.837665, 3.630701, 10.165005], [2.873236, 5.347028, 9.057618], [-0.719936, 2.98894, 9.057618], [-3.550715, 4.656324, 8.079413], [1.423771, 7.014412, 8.079413], [-1.442344, 4.069734, 6.920738], [-0.6846, 1.711646, 6.920738], [1.423455, 7.027392, 5.76726], [0.729844, 4.669304, 5.76726]]}}, {"cell": "(11-22) twin boundary with one Zn", "site": "in place of one Co, 0.0 Å from site 3, with like sites only 2.48 Å apart, 12 neighbours at 2.51–2.57 Å and the next at 3.45", "energy_from_the_grain_eV": -0.097, "dft_version": "0.2.0", "k_mesh": [5, 5, 2], "energy_eV": -408713.5803265401, "stress_GPa": [[0.6352, -0.0462, -0.0092], [-0.0462, -0.0479, -0.0315], [-0.0092, -0.0315, -0.6732]], "total_site_moment_bohr_magnetons": 150.13, "start_made_by": "relaxation in the learned potential PET-OMat", "start_angstrom": {"symbols": ["Co", "Co", "Co", "Co", "Co", "Co", "Co", "Co", "Co", "Co", "Co", "Co", "Co", "Co", "Co", "Co", "Co", "Co", "Co", "Co", "Co", "Co", "Co", "Co", "Co", "Co", "Co", "Co", "Co", "Co", "Co", "Co", "Co", "Co", "Co", "Co", "Co", "Co", "Co", "Co", "Co", "Co", "Co", "Co", "Co", "Co", "Co", "Co", "Co", "Co", "Co", "Co", "Co", "Co", "Co", "Co", "Co", "Co", "Co", "Co", "Co", "Co", "Co", "Zn", "Co", "Co", "Co", "Co", "Co", "Co", "Co", "Co", "Co", "Co", "Co", "Co", "Co", "Co", "Co", "Co"], "cell": [[4.280244, 4.716176, 0.0], [-4.280244, 4.716176, 0.0], [0.0, 0.786029, 21.322806]], "positions": [[0.740868, 2.533206, 16.579257], [1.42643, 4.874544, 16.603027], [-1.424454, 6.599245, 17.673261], [-0.696115, 8.953982, 17.677041], [-3.557787, 5.963909, 18.703568], [1.436337, 3.607113, 18.701914], [2.864088, 5.316766, 19.77112], [-0.707014, 7.672551, 19.771437], [0.726473, 4.659545, 20.812332], [-2.848875, 7.016918, 20.813941], [2.866059, 3.222194, 0.550372], [-0.708106, 5.580653, 0.550504], [0.723013, 2.568264, 1.59191], [-2.845955, 4.926821, 1.590621], [-1.418266, 6.636395, 2.658918], [3.575973, 4.27851, 2.658288], [0.715001, 1.282212, 3.689304], [1.443149, 3.640763, 3.688154], [-1.404934, 5.35301, 4.783208], [-0.717165, 7.711901, 4.782232], [3.607927, 5.562935, 15.596907], [-1.403083, 7.934038, 15.583984], [0.683469, 3.761942, 14.425717], [-2.815282, 6.177703, 14.425528], [-1.403111, 7.955867, 13.264562], [-0.730278, 5.579418, 13.255998], [0.741246, 2.548225, 12.277499], [1.428087, 4.888728, 12.252717], [-1.427018, 6.620157, 11.171898], [-0.692193, 8.97397, 11.16795], [0.713306, 1.283373, 10.161464], [1.445946, 3.641715, 10.16245], [-1.404187, 5.356841, 9.054388], [-0.718401, 7.714112, 9.054702], [0.732519, 4.664506, 8.078406], [1.425463, 2.306972, 8.076228], [2.839824, 4.072701, 6.92132], [-0.680937, 6.430816, 6.920279], [1.426667, 2.307919, 5.768641], [-3.548549, 4.665275, 5.769583], [0.725822, 7.26599, 16.600225], [-2.852354, 4.895179, 16.576166], [2.858085, 6.595402, 17.668214], [-0.695756, 4.236848, 17.675197], [0.72145, 5.964253, 18.706992], [1.437115, 8.320419, 18.704356], [-1.416309, 5.315378, 19.77143], [-0.705783, 2.956099, 19.769105], [0.725555, 9.376426, 20.812028], [1.431661, 7.019, 20.812888], [-1.413893, 3.22226, 0.550028], [-0.708744, 0.864844, 0.550365], [0.723487, 7.284471, 1.591709], [1.434485, 4.926385, 1.591406], [-1.418189, 1.920028, 2.659078], [-0.704532, 4.278614, 2.658262], [0.714696, 5.998319, 3.688768], [-2.83701, 3.641207, 3.688035], [2.875616, 5.352857, 4.782821], [-0.716841, 2.996099, 4.782255], [-0.733526, 5.556362, 15.589915], [-1.402834, 3.227182, 15.594113], [0.71105, 8.564782, 14.425549], [1.465642, 6.143128, 14.42638], [-1.404461, 3.251373, 13.253316], [3.609163, 5.586006, 13.249271], [0.726355, 7.280083, 12.256583], [-2.851858, 4.909871, 12.279792], [2.855475, 6.616697, 11.177719], [-0.692313, 4.257429, 11.169763], [0.71318, 5.999584, 10.157299], [-2.833092, 3.63949, 10.159713], [2.875679, 5.358156, 9.055284], [-0.717684, 2.997164, 9.05675], [-3.548341, 4.666659, 8.078849], [1.424961, 7.024843, 8.075937], [-1.440386, 4.072838, 6.921795], [-0.681872, 1.714529, 6.920695], [1.427155, 7.024223, 5.767136], [0.732056, 4.666088, 5.769199]]}, "relaxed_by_dft_angstrom": {"symbols": ["Co", "Co", "Co", "Co", "Co", "Co", "Co", "Co", "Co", "Co", "Co", "Co", "Co", "Co", "Co", "Co", "Co", "Co", "Co", "Co", "Co", "Co", "Co", "Co", "Co", "Co", "Co", "Co", "Co", "Co", "Co", "Co", "Co", "Co", "Co", "Co", "Co", "Co", "Co", "Co", "Co", "Co", "Co", "Co", "Co", "Co", "Co", "Co", "Co", "Co", "Co", "Co", "Co", "Co", "Co", "Co", "Co", "Co", "Co", "Co", "Co", "Co", "Co", "Zn", "Co", "Co", "Co", "Co", "Co", "Co", "Co", "Co", "Co", "Co", "Co", "Co", "Co", "Co", "Co", "Co"], "cell": [[4.280244, 4.716176, 0.0], [-4.280244, 4.716176, 0.0], [0.0, 0.786029, 21.322806]], "positions": [[0.737329, 2.527472, 16.585699], [1.429649, 4.869178, 16.601874], [-1.424161, 6.595238, 17.677209], [-0.697509, 8.943436, 17.681657], [-3.560209, 5.959185, 18.706075], [1.439202, 3.593122, 18.709452], [2.863549, 5.310549, 19.776549], [-0.70695, 7.664834, 19.775657], [0.725859, 4.658184, 20.815625], [-2.849064, 7.01355, 20.815919], [2.864258, 3.223086, 0.552829], [-0.707999, 5.580624, 0.553461], [0.721614, 2.57074, 1.592053], [-2.845649, 4.928422, 1.591338], [-1.421061, 6.638304, 2.658298], [3.577575, 4.280014, 2.657605], [0.712647, 1.291663, 3.68844], [1.443656, 3.649835, 3.688396], [-1.406072, 5.362744, 4.782495], [-0.718515, 7.720641, 4.782957], [3.61029, 5.551577, 15.593285], [-1.397507, 7.921217, 15.586416], [0.696744, 3.758764, 14.4286], [-2.788364, 6.172321, 14.428057], [-1.400799, 7.964448, 13.263216], [-0.710913, 5.572369, 13.247066], [0.738432, 2.552295, 12.273027], [1.429902, 4.894403, 12.254294], [-1.427684, 6.622236, 11.168612], [-0.693636, 8.969189, 11.16363], [0.709952, 1.284132, 10.160507], [1.448906, 3.634548, 10.154439], [-1.404007, 5.354813, 9.05007], [-0.721565, 7.710479, 9.047518], [0.73236, 4.657427, 8.075241], [1.423935, 2.295085, 8.075492], [2.837929, 4.081437, 6.917416], [-0.681791, 6.439846, 6.916982], [1.424409, 2.318717, 5.763211], [-3.548637, 4.675839, 5.766463], [0.722952, 7.263365, 16.61132], [-2.859097, 4.900272, 16.596614], [2.858125, 6.597253, 17.680807], [-0.700666, 4.226389, 17.680817], [0.720983, 5.951968, 18.712759], [1.435106, 8.307203, 18.703955], [-1.417544, 5.310435, 19.774641], [-0.704497, 2.951697, 19.776821], [0.724607, 9.374599, 20.814806], [1.431481, 7.013311, 20.814608], [-1.415441, 3.224182, 0.552901], [-0.708407, 0.86408, 0.552583], [0.72186, 7.287675, 1.591155], [1.434529, 4.928644, 1.590545], [-1.421617, 1.922373, 2.658069], [-0.702593, 4.279755, 2.657753], [0.712851, 6.008025, 3.688608], [-2.8373, 3.650124, 3.688574], [2.875214, 5.362326, 4.782729], [-0.719314, 3.004833, 4.783024], [-0.71331, 5.530345, 15.597121], [-1.415734, 3.215442, 15.588438], [0.731411, 8.572747, 14.427585], [1.454191, 6.167679, 14.4275], [-1.416166, 3.25477, 13.26232], [3.613572, 5.590309, 13.25422], [0.723106, 7.289608, 12.247686], [-2.857299, 4.924749, 12.261341], [2.854327, 6.623813, 11.165855], [-0.696121, 4.251249, 11.1644], [0.711094, 5.993012, 10.153008], [-2.834775, 3.63341, 10.159123], [2.875722, 5.356469, 9.048779], [-0.717303, 2.997284, 9.045981], [-3.550668, 4.659273, 8.079049], [1.423869, 7.015266, 8.078063], [-1.442471, 4.083026, 6.918213], [-0.683532, 1.723688, 6.918163], [1.425127, 7.033618, 5.764818], [0.730668, 4.67605, 5.763138]]}}, {"cell": "(11-22) twin boundary with one Zn", "site": "in place of one Co, 0.0 Å from site 1, with like sites only 2.31 Å apart, 11 neighbours at 2.38–2.56 Å and the next at 3.37", "energy_from_the_grain_eV": -0.029, "dft_version": "0.2.0", "k_mesh": [5, 5, 2], "energy_eV": -408713.51201175386, "stress_GPa": [[0.6856, 0.0799, -0.0562], [0.0799, -0.0024, -0.0954], [-0.0562, -0.0954, -0.7203]], "total_site_moment_bohr_magnetons": 150.25, "start_made_by": "relaxation in the learned potential PET-OMat", "start_angstrom": {"symbols": ["Co", "Co", "Co", "Co", "Co", "Co", "Co", "Co", "Co", "Co", "Co", "Co", "Co", "Co", "Co", "Co", "Co", "Co", "Co", "Co", "Co", "Co", "Co", "Co", "Co", "Co", "Co", "Co", "Co", "Co", "Co", "Co", "Co", "Co", "Co", "Co", "Co", "Co", "Co", "Co", "Co", "Co", "Co", "Co", "Co", "Co", "Co", "Co", "Co", "Co", "Co", "Co", "Co", "Co", "Co", "Co", "Co", "Co", "Co", "Co", "Co", "Co", "Co", "Co", "Co", "Co", "Co", "Co", "Co", "Co", "Co", "Co", "Co", "Co", "Co", "Zn", "Co", "Co", "Co", "Co"], "cell": [[4.280244, 4.716176, 0.0], [-4.280244, 4.716176, 0.0], [0.0, 0.786029, 21.322806]], "positions": [[0.734619, 2.536165, 16.571925], [1.422782, 4.894648, 16.57166], [-1.425751, 6.607793, 17.665484], [-0.697123, 8.966445, 17.664217], [-3.558908, 5.971221, 18.694894], [1.436216, 3.613434, 18.694044], [2.863152, 5.324027, 19.761544], [-0.705133, 7.682741, 19.760738], [0.72583, 4.670705, 20.801699], [-2.847842, 7.030173, 20.801616], [2.866741, 3.234032, 0.539724], [-0.707221, 5.592402, 0.538958], [0.72378, 2.58226, 1.581757], [-2.845176, 4.942293, 1.577018], [-1.417968, 6.650565, 2.64664], [3.576486, 4.29319, 2.646464], [0.718255, 1.297652, 3.679397], [1.443158, 3.656961, 3.68084], [-1.404101, 5.366866, 4.771939], [-0.72013, 7.727909, 4.769994], [3.56681, 5.581236, 15.58536], [-1.41014, 7.938519, 15.586075], [0.69919, 3.811068, 14.434292], [-2.824862, 6.170703, 14.436691], [-1.407935, 7.925414, 13.277557], [-0.716574, 5.571272, 13.279048], [0.735285, 2.520093, 12.30067], [1.422899, 4.881118, 12.302103], [-1.421787, 6.59454, 11.193644], [-0.691211, 8.958539, 11.202718], [0.721545, 1.257029, 10.181525], [1.450153, 3.60759, 10.186538], [-1.391586, 5.330415, 9.070075], [-0.738301, 7.704964, 9.088191], [0.73326, 4.601283, 8.091321], [1.440238, 2.281319, 8.09294], [2.848228, 4.070794, 6.921712], [-0.703159, 6.418674, 6.897046], [1.424752, 2.327131, 5.769184], [-3.548196, 4.687823, 5.758643], [0.734412, 7.252728, 16.571953], [-2.857329, 4.894593, 16.571645], [2.854428, 6.607762, 17.665033], [-0.696967, 4.249976, 17.664127], [0.721515, 5.970863, 18.694817], [1.436075, 8.329555, 18.693961], [-1.417175, 5.324136, 19.761408], [-0.705376, 2.966661, 19.760601], [0.725909, 9.387603, 20.801201], [1.432349, 7.029671, 20.800809], [-1.41414, 3.234432, 0.539944], [-0.707617, 0.877434, 0.539012], [0.72413, 7.297737, 1.578354], [1.436013, 4.938626, 1.578024], [-1.416092, 1.931769, 2.648242], [-0.704334, 4.291511, 2.645757], [0.715779, 6.011241, 3.670316], [-2.837292, 3.65664, 3.672351], [2.879995, 5.366013, 4.77556], [-0.710698, 3.012977, 4.767905], [-0.714013, 5.581655, 15.58607], [-1.410403, 3.222115, 15.58559], [0.699538, 8.52775, 14.433105], [1.456725, 6.168384, 14.43513], [-1.406087, 3.208301, 13.276724], [3.563989, 5.57166, 13.276686], [0.736367, 7.237423, 12.305034], [-2.855774, 4.879075, 12.299063], [2.856093, 6.598278, 11.188723], [-0.695283, 4.239289, 11.197572], [0.714264, 5.948908, 10.203693], [-2.836256, 3.635239, 10.204537], [2.894458, 5.296214, 9.087727], [-0.684096, 2.976592, 9.083311], [-3.542195, 4.682896, 8.073869], [1.41567, 7.001349, 8.076519], [-1.435283, 4.087455, 6.900728], [-0.658566, 1.724488, 6.905193], [1.420021, 7.044599, 5.697471], [0.740013, 4.687661, 5.77138]]}, "relaxed_by_dft_angstrom": {"symbols": ["Co", "Co", "Co", "Co", "Co", "Co", "Co", "Co", "Co", "Co", "Co", "Co", "Co", "Co", "Co", "Co", "Co", "Co", "Co", "Co", "Co", "Co", "Co", "Co", "Co", "Co", "Co", "Co", "Co", "Co", "Co", "Co", "Co", "Co", "Co", "Co", "Co", "Co", "Co", "Co", "Co", "Co", "Co", "Co", "Co", "Co", "Co", "Co", "Co", "Co", "Co", "Co", "Co", "Co", "Co", "Co", "Co", "Co", "Co", "Co", "Co", "Co", "Co", "Co", "Co", "Co", "Co", "Co", "Co", "Co", "Co", "Co", "Co", "Co", "Co", "Zn", "Co", "Co", "Co", "Co"], "cell": [[4.280244, 4.716176, 0.0], [-4.280244, 4.716176, 0.0], [0.0, 0.786029, 21.322806]], "positions": [[0.735591, 2.529753, 16.571314], [1.421602, 4.887606, 16.571169], [-1.427046, 6.6012, 17.665036], [-0.696029, 8.959699, 17.666025], [-3.561452, 5.970591, 18.695788], [1.437814, 3.612353, 18.695597], [2.860996, 5.322194, 19.763235], [-0.705525, 7.679854, 19.762913], [0.723584, 4.668857, 20.801052], [-2.848513, 7.027736, 20.801188], [2.863858, 3.237039, 0.539855], [-0.708506, 5.594018, 0.539389], [0.720815, 2.586642, 1.580618], [-2.848839, 4.943789, 1.575644], [-1.422197, 6.649533, 2.644266], [3.573661, 4.292067, 2.643323], [0.714865, 1.30098, 3.67981], [1.438006, 3.657574, 3.680641], [-1.406455, 5.375854, 4.77874], [-0.728415, 7.729084, 4.759616], [3.566967, 5.575943, 15.590213], [-1.408623, 7.935902, 15.589892], [0.699824, 3.804939, 14.436344], [-2.822184, 6.163856, 14.436621], [-1.407062, 7.927551, 13.279489], [-0.712494, 5.583597, 13.273936], [0.738321, 2.525287, 12.30458], [1.424306, 4.893182, 12.294051], [-1.422398, 6.599472, 11.194366], [-0.691145, 8.96773, 11.202288], [0.734553, 1.251625, 10.191424], [1.449298, 3.609163, 10.196216], [-1.389508, 5.320568, 9.07579], [-0.728321, 7.705003, 9.077107], [0.751294, 4.613754, 8.07965], [1.446526, 2.286175, 8.098311], [2.855041, 4.072574, 6.909284], [-0.704329, 6.420681, 6.904551], [1.417285, 2.330245, 5.775727], [-3.549764, 4.684625, 5.7521], [0.735199, 7.245275, 16.571227], [-2.857625, 4.887171, 16.571238], [2.853004, 6.601412, 17.665769], [-0.696143, 4.243411, 17.664966], [0.71832, 5.970343, 18.696022], [1.437723, 8.328309, 18.695791], [-1.41904, 5.322461, 19.76283], [-0.705248, 2.963919, 19.7626], [0.723491, 9.385985, 20.800622], [1.431438, 7.026887, 20.800814], [-1.417525, 3.236304, 0.538471], [-0.709797, 0.879535, 0.53842], [0.721249, 7.300887, 1.57747], [1.433416, 4.941059, 1.577358], [-1.420199, 1.934289, 2.646137], [-0.708119, 4.288458, 2.641832], [0.714425, 6.019198, 3.67253], [-2.841487, 3.663557, 3.673184], [2.874418, 5.372586, 4.772129], [-0.71381, 3.013707, 4.756507], [-0.71393, 5.576091, 15.588281], [-1.407932, 3.217543, 15.589173], [0.700209, 8.518551, 14.437252], [1.460653, 6.161929, 14.435065], [-1.402972, 3.217507, 13.277284], [3.567832, 5.574141, 13.276094], [0.743652, 7.245513, 12.308805], [-2.848768, 4.890845, 12.305535], [2.861845, 6.593462, 11.195487], [-0.694977, 4.248164, 11.192234], [0.71523, 5.953225, 10.207647], [-2.839303, 3.632744, 10.188349], [2.896628, 5.287467, 9.095525], [-0.673951, 2.971897, 9.07452], [-3.551751, 4.687088, 8.077628], [1.437868, 7.012658, 8.085688], [-1.433251, 4.07762, 6.900828], [-0.667325, 1.720108, 6.906042], [1.400193, 7.039826, 5.70329], [0.734001, 4.682837, 5.757223]]}}, {"cell": "(11-22) twin boundary with one Zn", "site": "in place of one Co, 0.0 Å from site 2, with like sites only 2.46 Å apart, 12 neighbours at 2.46–2.56 Å and the next at 3.42", "energy_from_the_grain_eV": 0.016, "dft_version": "0.2.0", "k_mesh": [5, 5, 2], "energy_eV": -408713.4680238049, "stress_GPa": [[0.6989, -0.0143, -0.0658], [-0.0143, -0.1705, 0.0638], [-0.0658, 0.0638, -0.6497]], "total_site_moment_bohr_magnetons": 150.28, "start_made_by": "relaxation in the learned potential PET-OMat", "start_angstrom": {"symbols": ["Co", "Co", "Co", "Co", "Co", "Co", "Co", "Co", "Co", "Co", "Co", "Co", "Co", "Co", "Co", "Co", "Co", "Co", "Co", "Co", "Co", "Co", "Co", "Co", "Co", "Co", "Co", "Co", "Co", "Co", "Co", "Co", "Co", "Co", "Co", "Co", "Co", "Co", "Co", "Co", "Co", "Co", "Co", "Co", "Co", "Co", "Co", "Co", "Co", "Co", "Co", "Co", "Co", "Co", "Co", "Co", "Co", "Co", "Co", "Co", "Co", "Co", "Co", "Co", "Co", "Co", "Co", "Co", "Co", "Co", "Co", "Co", "Zn", "Co", "Co", "Co", "Co", "Co", "Co", "Co"], "cell": [[4.280244, 4.716176, 0.0], [-4.280244, 4.716176, 0.0], [0.0, 0.786029, 21.322806]], "positions": [[0.737397, 2.528385, 16.573073], [1.425557, 4.887128, 16.572573], [-1.422365, 6.596788, 17.667245], [-0.694411, 8.955581, 17.667109], [-3.555559, 5.960035, 18.696702], [1.438735, 3.602514, 18.696011], [2.866156, 5.312205, 19.763897], [-0.702698, 7.670751, 19.76314], [0.728922, 4.658486, 20.804633], [-2.845365, 7.016855, 20.80394], [2.869236, 3.220924, 0.542385], [-0.705463, 5.579339, 0.542064], [0.726349, 2.567525, 1.583042], [-2.84298, 4.925591, 1.582897], [-1.415647, 6.635239, 2.65015], [3.579171, 4.27739, 2.649491], [0.71779, 1.281545, 3.680322], [1.44577, 3.639186, 3.679962], [-1.401243, 5.354365, 4.773527], [-0.714781, 7.713426, 4.773096], [3.568189, 5.569784, 15.588654], [-1.406306, 7.927838, 15.588603], [0.702397, 3.816467, 14.43428], [-2.821695, 6.17164, 14.436857], [-1.408813, 7.946016, 13.279529], [-0.711377, 5.589827, 13.27634], [0.736279, 2.546241, 12.307504], [1.422449, 4.904791, 12.295895], [-1.428929, 6.609116, 11.1905], [-0.691047, 8.952434, 11.219091], [0.731687, 1.287387, 10.192575], [1.427689, 3.614024, 10.196091], [-1.408509, 5.358542, 9.06693], [-0.715145, 7.683993, 9.070485], [0.697551, 4.657965, 8.066135], [1.423697, 2.318623, 8.084877], [2.855244, 4.056904, 6.887021], [-0.687841, 6.433108, 6.91797], [1.428233, 2.308444, 5.762363], [-3.54362, 4.665119, 5.752407], [0.737121, 7.243972, 16.57285], [-2.853746, 4.885864, 16.572878], [2.857829, 6.597195, 17.667951], [-0.694653, 4.239388, 17.666], [0.724266, 5.960096, 18.696676], [1.438775, 8.318521, 18.696199], [-1.41389, 5.312033, 19.763699], [-0.702431, 2.954748, 19.763264], [0.728761, 9.374673, 20.804516], [1.434786, 7.016932, 20.803873], [-1.411513, 3.220735, 0.542451], [-0.705088, 0.863566, 0.5417], [0.726161, 7.282573, 1.583343], [1.43847, 4.92567, 1.582444], [-1.414529, 1.919467, 2.649925], [-0.700482, 4.279396, 2.647591], [0.717889, 5.996531, 3.679304], [-2.83287, 3.638808, 3.678781], [2.875695, 5.35376, 4.771594], [-0.71622, 2.995992, 4.774154], [-0.712481, 5.569919, 15.585626], [-1.405409, 3.20913, 15.587583], [0.702512, 8.531803, 14.435921], [1.460047, 6.172758, 14.433765], [-1.407301, 3.23482, 13.274419], [3.568012, 5.589302, 13.279547], [0.734063, 7.262775, 12.304051], [-2.856102, 4.900556, 12.301878], [2.854037, 6.636194, 11.2176], [-0.696724, 4.260865, 11.190001], [0.690418, 6.005441, 10.181065], [-2.839286, 3.642391, 10.180754], [2.872806, 5.35667, 9.054655], [-0.72283, 3.031945, 9.054045], [-3.515273, 4.667248, 8.058769], [1.397099, 7.0725, 8.064573], [-1.43949, 4.081124, 6.916593], [-0.659932, 1.738656, 6.880607], [1.425542, 7.021042, 5.763428], [0.734291, 4.665704, 5.761571]]}, "relaxed_by_dft_angstrom": {"symbols": ["Co", "Co", "Co", "Co", "Co", "Co", "Co", "Co", "Co", "Co", "Co", "Co", "Co", "Co", "Co", "Co", "Co", "Co", "Co", "Co", "Co", "Co", "Co", "Co", "Co", "Co", "Co", "Co", "Co", "Co", "Co", "Co", "Co", "Co", "Co", "Co", "Co", "Co", "Co", "Co", "Co", "Co", "Co", "Co", "Co", "Co", "Co", "Co", "Co", "Co", "Co", "Co", "Co", "Co", "Co", "Co", "Co", "Co", "Co", "Co", "Co", "Co", "Co", "Co", "Co", "Co", "Co", "Co", "Co", "Co", "Co", "Co", "Zn", "Co", "Co", "Co", "Co", "Co", "Co", "Co"], "cell": [[4.280244, 4.716176, 0.0], [-4.280244, 4.716176, 0.0], [0.0, 0.786029, 21.322806]], "positions": [[0.739461, 2.516131, 16.573145], [1.426398, 4.874111, 16.571369], [-1.423, 6.587033, 17.667438], [-0.692786, 8.944389, 17.667322], [-3.557869, 5.957366, 18.697485], [1.441126, 3.599414, 18.697789], [2.864739, 5.308517, 19.764284], [-0.701658, 7.666722, 19.764933], [0.726895, 4.656358, 20.802877], [-2.844949, 7.014957, 20.803148], [2.866496, 3.224493, 0.541455], [-0.705554, 5.582548, 0.541494], [0.723055, 2.573965, 1.580562], [-2.844691, 4.933252, 1.581316], [-1.419464, 6.64019, 2.645759], [3.578533, 4.282758, 2.646609], [0.715161, 1.294395, 3.682125], [1.4434, 3.651451, 3.676863], [-1.407002, 5.370821, 4.774585], [-0.716575, 7.723986, 4.768634], [3.568575, 5.556072, 15.593234], [-1.401035, 7.913639, 15.591033], [0.702634, 3.806344, 14.440585], [-2.818565, 6.165193, 14.442633], [-1.405955, 7.964057, 13.275302], [-0.7096, 5.595688, 13.281119], [0.745757, 2.55696, 12.310363], [1.418347, 4.903865, 12.304955], [-1.423573, 6.598447, 11.211918], [-0.688809, 8.964673, 11.209259], [0.739776, 1.295215, 10.187843], [1.43143, 3.619125, 10.198901], [-1.404001, 5.359098, 9.062207], [-0.726083, 7.683596, 9.072646], [0.713723, 4.661005, 8.069247], [1.413647, 2.303902, 8.084794], [2.857548, 4.06675, 6.896601], [-0.693299, 6.434393, 6.910902], [1.423361, 2.330635, 5.76559], [-3.541281, 4.675417, 5.748488], [0.739493, 7.232268, 16.572303], [-2.852836, 4.873453, 16.573607], [2.856769, 6.587478, 17.667142], [-0.692716, 4.227983, 17.666664], [0.722236, 5.956694, 18.69731], [1.441112, 8.31514, 18.697885], [-1.415514, 5.308385, 19.764682], [-0.701708, 2.95091, 19.76474], [0.727094, 9.373162, 20.803148], [1.435214, 7.014597, 20.80214], [-1.414264, 3.225107, 0.542067], [-0.705721, 0.866787, 0.540769], [0.723486, 7.288961, 1.578074], [1.436828, 4.931425, 1.579029], [-1.418417, 1.922548, 2.647387], [-0.702302, 4.281825, 2.646927], [0.715192, 6.007354, 3.6727], [-2.838416, 3.649723, 3.674413], [2.871991, 5.366557, 4.771393], [-0.721356, 3.006091, 4.770155], [-0.711546, 5.557458, 15.592783], [-1.401933, 3.197669, 15.586895], [0.706221, 8.523358, 14.439528], [1.462635, 6.16478, 14.436248], [-1.408043, 3.249087, 13.270739], [3.570229, 5.601246, 13.282763], [0.732668, 7.272109, 12.297072], [-2.85367, 4.901631, 12.308458], [2.863503, 6.622513, 11.216471], [-0.698606, 4.258903, 11.192228], [0.689665, 6.009692, 10.171153], [-2.830593, 3.636528, 10.185137], [2.878033, 5.347458, 9.072424], [-0.721575, 3.023029, 9.050907], [-3.526332, 4.641808, 8.070435], [1.406215, 7.042326, 8.057785], [-1.432062, 4.09338, 6.90538], [-0.666, 1.734047, 6.886532], [1.413758, 7.032726, 5.751902], [0.729983, 4.679159, 5.750825]]}}, {"cell": "clean (10-13) twin boundary", "dft_version": "0.2.0", "k_mesh": [5, 4, 2], "energy_eV": -492624.10364061885, "stress_GPa": [[1.2645, -0.041, 0.0491], [-0.041, -0.2056, 0.6245], [0.0491, 0.6245, -1.3736]], "total_site_moment_bohr_magnetons": 182.85, "start_made_by": "relaxation in the learned potential PET-OMat", "start_angstrom": {"symbols": ["Co", "Co", "Co", "Co", "Co", "Co", "Co", "Co", "Co", "Co", "Co", "Co", "Co", "Co", "Co", "Co", "Co", "Co", "Co", "Co", "Co", "Co", "Co", "Co", "Co", "Co", "Co", "Co", "Co", "Co", "Co", "Co", "Co", "Co", "Co", "Co", "Co", "Co", "Co", "Co", "Co", "Co", "Co", "Co", "Co", "Co", "Co", "Co", "Co", "Co", "Co", "Co", "Co", "Co", "Co", "Co", "Co", "Co", "Co", "Co", "Co", "Co", "Co", "Co", "Co", "Co", "Co", "Co", "Co", "Co", "Co", "Co", "Co", "Co", "Co", "Co", "Co", "Co", "Co", "Co", "Co", "Co", "Co", "Co", "Co", "Co", "Co", "Co", "Co", "Co", "Co", "Co", "Co", "Co", "Co", "Co"], "cell": [[7.4136, -0.0, -0.0], [-1.2356, 7.573413, -0.0], [-1.215007, 3.408036, 18.323157]], "positions": [[-0.071308, 6.622977, 14.481164], [2.400143, 10.134631, 14.23582], [1.165683, 8.470798, 15.61734], [-0.070311, 4.372035, 15.399248], [2.402095, 10.296046, 16.721732], [1.16606, 6.199172, 16.549107], [-0.068477, 4.54036, 17.865821], [-0.068237, 8.03134, 17.679883], [2.383431, 2.960263, 0.669732], [2.383671, 6.451243, 0.483794], [1.149134, 4.792431, 1.800508], [-0.086902, 0.695556, 1.627882], [2.385504, 6.619567, 2.950367], [1.149511, 2.520805, 2.732275], [-0.084949, 0.856972, 4.113794], [2.386501, 4.368625, 3.86845], [3.635179, 8.303129, 13.210129], [1.162331, 4.779273, 13.293184], [-0.075213, 2.949952, 12.064503], [-0.074289, 6.498415, 12.054003], [1.15883, 4.775444, 10.830948], [1.159183, 8.288173, 10.879035], [2.392717, 6.615387, 9.615849], [1.15929, 2.550564, 9.904503], [1.155904, 8.441039, 8.445111], [-0.077523, 4.376215, 8.733765], [1.156011, 2.70343, 7.470579], [1.156364, 6.216159, 7.518666], [2.389483, 4.493188, 6.295611], [2.390407, 8.041651, 6.285111], [1.152863, 6.21233, 5.05643], [1.151215, 2.688474, 5.139485], [2.399892, 6.622977, 14.481164], [4.871343, 10.134631, 14.23582], [3.636883, 8.470798, 15.61734], [2.400889, 4.372035, 15.399248], [4.873295, 10.296046, 16.721732], [3.63726, 6.199172, 16.549107], [2.402723, 4.54036, 17.865821], [2.402963, 8.03134, 17.679883], [4.854631, 2.960263, 0.669732], [4.854871, 6.451243, 0.483794], [3.620334, 4.792431, 1.800508], [2.384298, 0.695556, 1.627882], [4.856704, 6.619567, 2.950367], [3.620711, 2.520805, 2.732275], [2.386251, 0.856972, 4.113794], [4.857701, 4.368625, 3.86845], [-1.307221, 8.303129, 13.210129], [3.633531, 4.779273, 13.293184], [2.395987, 2.949952, 12.064503], [2.396911, 6.498415, 12.054003], [3.63003, 4.775444, 10.830948], [3.630383, 8.288173, 10.879035], [4.863917, 6.615387, 9.615849], [3.63049, 2.550564, 9.904503], [3.627104, 8.441039, 8.445111], [2.393677, 4.376215, 8.733765], [3.627211, 2.70343, 7.470579], [3.627564, 6.216159, 7.518666], [4.860683, 4.493188, 6.295611], [4.861607, 8.041651, 6.285111], [3.624063, 6.21233, 5.05643], [3.622415, 2.688474, 5.139485], [4.871092, 6.622977, 14.481164], [-0.071057, 10.134631, 14.23582], [-1.305517, 8.470798, 15.61734], [4.872089, 4.372035, 15.399248], [-0.069105, 10.296046, 16.721732], [-1.30514, 6.199172, 16.549107], [4.873923, 4.54036, 17.865821], [4.874163, 8.03134, 17.679883], [-0.087769, 2.960263, 0.669732], [-0.087529, 6.451243, 0.483794], [6.091534, 4.792431, 1.800508], [4.855498, 0.695556, 1.627882], [-0.085696, 6.619567, 2.950367], [6.091911, 2.520805, 2.732275], [4.857451, 0.856972, 4.113794], [-0.084699, 4.368625, 3.86845], [1.163979, 8.303129, 13.210129], [6.104731, 4.779273, 13.293184], [4.867187, 2.949952, 12.064503], [4.868111, 6.498415, 12.054003], [6.10123, 4.775444, 10.830948], [-1.312017, 8.288173, 10.879035], [-0.078483, 6.615387, 9.615849], [6.10169, 2.550564, 9.904503], [-1.315296, 8.441039, 8.445111], [4.864877, 4.376215, 8.733765], [6.098411, 2.70343, 7.470579], [6.098764, 6.216159, 7.518666], [-0.081717, 4.493188, 6.295611], [-0.080793, 8.041651, 6.285111], [6.095263, 6.21233, 5.05643], [6.093615, 2.688474, 5.139485]]}, "relaxed_by_dft_angstrom": {"symbols": ["Co", "Co", "Co", "Co", "Co", "Co", "Co", "Co", "Co", "Co", "Co", "Co", "Co", "Co", "Co", "Co", "Co", "Co", "Co", "Co", "Co", "Co", "Co", "Co", "Co", "Co", "Co", "Co", "Co", "Co", "Co", "Co", "Co", "Co", "Co", "Co", "Co", "Co", "Co", "Co", "Co", "Co", "Co", "Co", "Co", "Co", "Co", "Co", "Co", "Co", "Co", "Co", "Co", "Co", "Co", "Co", "Co", "Co", "Co", "Co", "Co", "Co", "Co", "Co", "Co", "Co", "Co", "Co", "Co", "Co", "Co", "Co", "Co", "Co", "Co", "Co", "Co", "Co", "Co", "Co", "Co", "Co", "Co", "Co", "Co", "Co", "Co", "Co", "Co", "Co", "Co", "Co", "Co", "Co", "Co", "Co"], "cell": [[7.4136, 0.0, 0.0], [-1.2356, 7.573413, 0.0], [-1.215007, 3.408036, 18.323157]], "positions": [[-0.06932, 6.64885, 14.47396], [2.400984, 10.188951, 14.239893], [1.166637, 8.493924, 15.610114], [-0.069882, 4.396785, 15.414468], [2.402877, 10.306472, 16.720107], [1.166482, 6.215333, 16.553379], [-0.067511, 4.54457, 17.866509], [-0.068581, 8.035026, 17.674411], [2.383775, 2.956576, 0.675203], [2.382705, 6.447033, 0.483105], [1.148712, 4.776269, 1.796236], [-0.087683, 0.68513, 1.629508], [2.385076, 6.594818, 2.935146], [1.148557, 2.497679, 2.739501], [-0.08579, 0.802652, 4.109722], [2.384514, 4.342753, 3.875654], [3.637808, 8.35349, 13.205769], [1.164238, 4.825351, 13.292336], [-0.073833, 2.960245, 12.063854], [-0.073758, 6.544958, 12.053278], [1.159217, 4.806254, 10.841246], [1.15712, 8.32475, 10.874947], [2.392562, 6.612077, 9.636264], [1.158405, 2.586865, 9.895426], [1.156789, 8.404738, 8.454189], [-0.077368, 4.379525, 8.713351], [1.158074, 2.666853, 7.474667], [1.155977, 6.185349, 7.508368], [2.388952, 4.446644, 6.296336], [2.389027, 8.031358, 6.285761], [1.150956, 6.166251, 5.057279], [1.148586, 2.638112, 5.143846], [2.40188, 6.64885, 14.47396], [4.872184, 10.188951, 14.239893], [3.637837, 8.493924, 15.610114], [2.401318, 4.396785, 15.414468], [4.874077, 10.306472, 16.720107], [3.637682, 6.215333, 16.553379], [2.403689, 4.54457, 17.866509], [2.402619, 8.035026, 17.674411], [4.854975, 2.956576, 0.675203], [4.853905, 6.447033, 0.483105], [3.619912, 4.776269, 1.796236], [2.383517, 0.68513, 1.629508], [4.856276, 6.594818, 2.935146], [3.619757, 2.497679, 2.739501], [2.38541, 0.802652, 4.109722], [4.855714, 4.342753, 3.875654], [-1.304592, 8.35349, 13.205769], [3.635438, 4.825351, 13.292336], [2.397367, 2.960245, 12.063854], [2.397442, 6.544958, 12.053278], [3.630417, 4.806254, 10.841246], [3.62832, 8.32475, 10.874947], [4.863762, 6.612077, 9.636264], [3.629605, 2.586865, 9.895426], [3.627989, 8.404738, 8.454189], [2.393832, 4.379525, 8.713351], [3.629274, 2.666853, 7.474667], [3.627177, 6.185349, 7.508368], [4.860152, 4.446644, 6.296336], [4.860227, 8.031358, 6.285761], [3.622156, 6.166251, 5.057279], [3.619786, 2.638112, 5.143846], [4.87308, 6.64885, 14.47396], [-0.070216, 10.188951, 14.239893], [-1.304563, 8.493924, 15.610114], [4.872518, 4.396785, 15.414468], [-0.068323, 10.306472, 16.720107], [-1.304718, 6.215333, 16.553379], [4.874889, 4.54457, 17.866509], [4.873819, 8.035026, 17.674411], [-0.087425, 2.956576, 0.675203], [-0.088495, 6.447033, 0.483105], [6.091112, 4.776269, 1.796236], [4.854717, 0.68513, 1.629508], [-0.086124, 6.594818, 2.935146], [6.090957, 2.497679, 2.739501], [4.85661, 0.802652, 4.109722], [-0.086686, 4.342753, 3.875654], [1.166608, 8.35349, 13.205769], [6.106638, 4.825351, 13.292336], [4.868567, 2.960245, 12.063854], [4.868642, 6.544958, 12.053278], [6.101617, 4.806254, 10.841246], [-1.31408, 8.32475, 10.874947], [-0.078638, 6.612077, 9.636264], [6.100805, 2.586865, 9.895426], [-1.314411, 8.404738, 8.454189], [4.865032, 4.379525, 8.713351], [6.100474, 2.666853, 7.474667], [6.098377, 6.185349, 7.508368], [-0.082248, 4.446644, 6.296336], [-0.082173, 8.031358, 6.285761], [6.093356, 6.166251, 5.057279], [6.090986, 2.638112, 5.143846]]}}, {"cell": "(10-13) twin boundary with one Zn", "site": "in place of one Co, 0.0 Å from site 4, with like sites only 2.47 Å apart, 12 neighbours at 2.51–2.57 Å and the next at 3.51", "energy_from_the_grain_eV": -0.183, "dft_version": "0.2.0", "k_mesh": [5, 4, 2], "energy_eV": -490818.223490567, "stress_GPa": [[0.548, -0.042, 0.0334], [-0.042, -0.5187, 0.6671], [0.0334, 0.6671, -2.3112]], "total_site_moment_bohr_magnetons": 180.62, "start_made_by": "relaxation in the learned potential PET-OMat", "start_angstrom": {"symbols": ["Co", "Co", "Co", "Co", "Co", "Co", "Co", "Co", "Co", "Co", "Co", "Co", "Co", "Co", "Co", "Co", "Co", "Co", "Co", "Co", "Co", "Co", "Co", "Co", "Co", "Co", "Co", "Co", "Co", "Zn", "Co", "Co", "Co", "Co", "Co", "Co", "Co", "Co", "Co", "Co", "Co", "Co", "Co", "Co", "Co", "Co", "Co", "Co", "Co", "Co", "Co", "Co", "Co", "Co", "Co", "Co", "Co", "Co", "Co", "Co", "Co", "Co", "Co", "Co", "Co", "Co", "Co", "Co", "Co", "Co", "Co", "Co", "Co", "Co", "Co", "Co", "Co", "Co", "Co", "Co", "Co", "Co", "Co", "Co", "Co", "Co", "Co", "Co", "Co", "Co", "Co", "Co", "Co", "Co", "Co", "Co"], "cell": [[7.4136, 0.0, 0.0], [-1.2356, 7.573413, 0.0], [-1.215007, 3.408036, 18.323157]], "positions": [[-0.065148, 6.653147, 14.481199], [2.404562, 10.193176, 14.24739], [1.168891, 8.498656, 15.616283], [-0.067153, 4.400921, 15.419868], [2.404631, 10.311151, 16.723452], [1.169376, 6.219466, 16.556715], [-0.066084, 4.548342, 17.867597], [-0.066674, 8.039027, 17.67655], [2.383152, 2.961329, 0.674139], [2.383221, 6.451447, 0.483416], [1.148363, 4.781014, 1.79513], [-0.086676, 0.689093, 1.627438], [2.384837, 6.595298, 2.932486], [1.146346, 2.502194, 2.738871], [-0.08617, 0.800434, 4.104514], [2.381405, 4.344032, 3.874294], [3.644485, 8.357718, 13.217139], [1.166845, 4.829521, 13.300748], [-0.07207, 2.963798, 12.073667], [-0.072374, 6.547693, 12.064243], [1.160851, 4.810479, 10.852121], [1.15326, 8.32863, 10.889007], [2.392011, 6.612465, 9.648145], [1.155477, 2.590016, 9.904054], [1.15072, 8.423706, 8.501444], [-0.074535, 4.383408, 8.720285], [1.16045, 2.667453, 7.479272], [1.137119, 6.17204, 7.534359], [2.383938, 4.461717, 6.301485], [2.388456, 8.048149, 6.29002], [1.130986, 6.151021, 5.039724], [1.14448, 2.637942, 5.147654], [2.40617, 6.653289, 14.481108], [4.875851, 10.192995, 14.24663], [3.640152, 8.498414, 15.615959], [2.40401, 4.401056, 15.419484], [4.875981, 10.310605, 16.722777], [3.640871, 6.219186, 16.556723], [2.405363, 4.549931, 17.866867], [2.404561, 8.038902, 17.676543], [4.857019, 2.9613, 0.673643], [4.855771, 6.450423, 0.481696], [3.619355, 4.783098, 1.794088], [2.383305, 0.688121, 1.626761], [4.85897, 6.597765, 2.927838], [3.621146, 2.507182, 2.727846], [2.376942, 0.818432, 4.073906], [4.855191, 4.350031, 3.877456], [-1.297948, 8.357589, 13.214398], [3.637969, 4.829657, 13.300921], [2.398197, 2.965303, 12.073871], [2.398246, 6.549453, 12.06306], [3.631307, 4.814729, 10.852869], [3.624545, 8.327993, 10.888752], [4.86603, 6.615188, 9.65231], [3.630196, 2.597017, 9.917253], [3.63639, 8.423649, 8.500057], [2.394188, 4.379794, 8.724231], [3.63082, 2.696524, 7.501518], [3.645355, 6.171068, 7.534054], [4.865282, 4.446154, 6.301217], [4.903848, 8.033575, 6.290633], [3.639735, 6.150166, 5.040456], [3.61385, 2.673312, 5.122193], [4.877612, 6.653559, 14.481471], [-0.066798, 10.193318, 14.247019], [-1.302079, 8.498612, 15.615481], [4.875513, 4.401145, 15.419203], [-0.066344, 10.310989, 16.723581], [-1.301495, 6.219381, 16.556931], [4.877114, 4.548565, 17.867137], [4.875961, 8.038612, 17.67607], [-0.086554, 2.960717, 0.674383], [-0.088167, 6.449677, 0.482163], [6.090821, 4.77779, 1.796098], [4.856264, 0.688143, 1.626563], [-0.089762, 6.596083, 2.928203], [6.09336, 2.497801, 2.737458], [4.862406, 0.818314, 4.074735], [-0.087182, 4.346228, 3.878024], [1.172585, 8.3575, 13.21792], [6.109614, 4.828958, 13.300715], [4.870712, 2.965074, 12.074133], [4.871225, 6.54824, 12.064836], [6.102685, 4.808281, 10.850608], [-1.317421, 8.328014, 10.886357], [-0.082106, 6.613394, 9.65278], [6.10276, 2.586147, 9.905739], [-1.312206, 8.402669, 8.468133], [4.866935, 4.385934, 8.720867], [6.105019, 2.667126, 7.482811], [6.098944, 6.179693, 7.520184], [-0.084491, 4.443588, 6.300598], [-0.12644, 8.034153, 6.289007], [6.092848, 6.160622, 5.055496], [6.087762, 2.636262, 5.145742]]}, "relaxed_by_dft_angstrom": {"symbols": ["Co", "Co", "Co", "Co", "Co", "Co", "Co", "Co", "Co", "Co", "Co", "Co", "Co", "Co", "Co", "Co", "Co", "Co", "Co", "Co", "Co", "Co", "Co", "Co", "Co", "Co", "Co", "Co", "Co", "Zn", "Co", "Co", "Co", "Co", "Co", "Co", "Co", "Co", "Co", "Co", "Co", "Co", "Co", "Co", "Co", "Co", "Co", "Co", "Co", "Co", "Co", "Co", "Co", "Co", "Co", "Co", "Co", "Co", "Co", "Co", "Co", "Co", "Co", "Co", "Co", "Co", "Co", "Co", "Co", "Co", "Co", "Co", "Co", "Co", "Co", "Co", "Co", "Co", "Co", "Co", "Co", "Co", "Co", "Co", "Co", "Co", "Co", "Co", "Co", "Co", "Co", "Co", "Co", "Co", "Co", "Co"], "cell": [[7.4136, 0.0, 0.0], [-1.2356, 7.573413, 0.0], [-1.215007, 3.408036, 18.323157]], "positions": [[-0.065827, 6.64816, 14.479032], [2.404351, 10.187056, 14.254707], [1.168207, 8.499208, 15.608603], [-0.068243, 4.397499, 15.426376], [2.40497, 10.311236, 16.716137], [1.168842, 6.214448, 16.56219], [-0.064397, 4.550222, 17.861685], [-0.067798, 8.035447, 17.680433], [2.382951, 2.96769, 0.663171], [2.382987, 6.450028, 0.481439], [1.150114, 4.783419, 1.787013], [-0.087436, 0.685405, 1.632116], [2.385359, 6.601602, 2.911933], [1.151627, 2.499256, 2.74481], [-0.085427, 0.818753, 4.078104], [2.385308, 4.342438, 3.882581], [3.643374, 8.347301, 13.221951], [1.166246, 4.817317, 13.294196], [-0.07177, 2.94988, 12.067871], [-0.072773, 6.5381, 12.064869], [1.160379, 4.799041, 10.860471], [1.154372, 8.314312, 10.88284], [2.392012, 6.616803, 9.664012], [1.159135, 2.583781, 9.895983], [1.149125, 8.42507, 8.495738], [-0.077486, 4.383592, 8.723173], [1.154463, 2.68585, 7.481157], [1.130683, 6.18642, 7.521541], [2.380257, 4.472394, 6.299717], [2.387799, 8.020865, 6.290442], [1.126298, 6.165907, 5.050052], [1.140219, 2.659093, 5.141314], [2.40537, 6.647355, 14.48072], [4.876102, 10.187675, 14.252757], [3.640168, 8.499809, 15.607562], [2.40353, 4.395897, 15.428149], [4.876396, 10.311513, 16.718671], [3.639263, 6.21454, 16.562504], [2.405519, 4.551789, 17.862751], [2.40486, 8.030864, 17.685373], [4.857764, 2.965983, 0.66415], [4.85557, 6.448663, 0.485989], [3.62062, 4.785388, 1.786551], [2.384035, 0.681116, 1.643111], [4.860404, 6.595155, 2.921988], [3.619861, 2.512949, 2.723543], [2.380335, 0.822888, 4.082536], [4.857059, 4.340798, 3.87997], [-1.298901, 8.34626, 13.224345], [3.638969, 4.815946, 13.29306], [2.39637, 2.952871, 12.076553], [2.39787, 6.53787, 12.072479], [3.630619, 4.803964, 10.861706], [3.624085, 8.313296, 10.882635], [4.866414, 6.606874, 9.653032], [3.62675, 2.60195, 9.923653], [3.637947, 8.421942, 8.495157], [2.395574, 4.382858, 8.715513], [3.630011, 2.697332, 7.50056], [3.652191, 6.186074, 7.517896], [4.874535, 4.464402, 6.299291], [4.897938, 8.053039, 6.29031], [3.645976, 6.16538, 5.053703], [3.618946, 2.679694, 5.123025], [4.876647, 6.647158, 14.480408], [-0.067388, 10.187351, 14.252404], [-1.302758, 8.498351, 15.609107], [4.875135, 4.396739, 15.427518], [-0.066594, 10.31188, 16.715598], [-1.302056, 6.212782, 16.567313], [4.875269, 4.551042, 17.860632], [4.876543, 8.036211, 17.679133], [-0.086417, 2.963152, 0.671104], [-0.08657, 6.447315, 0.488545], [6.091469, 4.785235, 1.782454], [4.856317, 0.679021, 1.64389], [-0.089741, 6.597108, 2.920546], [6.089985, 2.497239, 2.744732], [4.860424, 0.820752, 4.081089], [-0.088193, 4.345574, 3.872098], [1.172632, 8.348187, 13.221336], [6.110547, 4.817862, 13.293836], [4.873505, 2.951024, 12.077747], [4.87073, 6.540438, 12.067624], [6.101378, 4.801038, 10.861735], [-1.318715, 8.319748, 10.886384], [-0.083518, 6.609339, 9.654904], [6.096197, 2.581966, 9.897584], [-1.311713, 8.420733, 8.49108], [4.865523, 4.379243, 8.717138], [6.110371, 2.677469, 7.480939], [6.097488, 6.205297, 7.511336], [-0.090287, 4.465244, 6.298485], [-0.122226, 8.058903, 6.290844], [6.092076, 6.18733, 5.065007], [6.098611, 2.650517, 5.142823]]}}, {"cell": "(10-13) twin boundary with one Zn", "site": "in place of one Co, 0.0 Å from site 2, with like sites only 2.47 Å apart, 12 neighbours at 2.45–2.59 Å and the next at 3.43", "energy_from_the_grain_eV": -0.024, "dft_version": "0.2.0", "k_mesh": [5, 4, 2], "energy_eV": -490818.07025665307, "stress_GPa": [[0.8735, -0.0494, 0.0378], [-0.0494, -0.7708, 0.656], [0.0378, 0.656, -1.9507]], "total_site_moment_bohr_magnetons": 180.47, "start_made_by": "relaxation in the learned potential PET-OMat", "start_angstrom": {"symbols": ["Co", "Co", "Co", "Co", "Co", "Co", "Co", "Co", "Co", "Co", "Co", "Co", "Co", "Co", "Co", "Co", "Co", "Co", "Co", "Co", "Co", "Co", "Co", "Co", "Co", "Co", "Co", "Co", "Co", "Co", "Co", "Co", "Co", "Co", "Co", "Co", "Co", "Co", "Co", "Co", "Co", "Co", "Co", "Co", "Co", "Co", "Co", "Co", "Co", "Co", "Co", "Co", "Co", "Co", "Co", "Co", "Zn", "Co", "Co", "Co", "Co", "Co", "Co", "Co", "Co", "Co", "Co", "Co", "Co", "Co", "Co", "Co", "Co", "Co", "Co", "Co", "Co", "Co", "Co", "Co", "Co", "Co", "Co", "Co", "Co", "Co", "Co", "Co", "Co", "Co", "Co", "Co", "Co", "Co", "Co", "Co"], "cell": [[7.4136, 0.0, 0.0], [-1.2356, 7.573413, 0.0], [-1.215007, 3.408036, 18.323157]], "positions": [[-0.065378, 6.658852, 14.480271], [2.402855, 10.195401, 14.252128], [1.168996, 8.50037, 15.615815], [-0.067102, 4.404144, 15.421825], [2.40409, 10.312517, 16.727], [1.168316, 6.220905, 16.559115], [-0.065823, 4.548793, 17.870561], [-0.066986, 8.039448, 17.678012], [2.38412, 2.959969, 0.678224], [2.383143, 6.449941, 0.485951], [1.148433, 4.778102, 1.797949], [-0.086647, 0.687441, 1.630005], [2.384701, 6.595844, 2.933886], [1.148944, 2.500756, 2.739613], [-0.085886, 0.800425, 4.107262], [2.38213, 4.342407, 3.876134], [3.643094, 8.36135, 13.222125], [1.165496, 4.832373, 13.301746], [-0.072984, 2.96542, 12.076059], [-0.0718, 6.555737, 12.060645], [1.161347, 4.815496, 10.849697], [1.153834, 8.328983, 10.875046], [2.383586, 6.594959, 9.661821], [1.157601, 2.597378, 9.905107], [1.118423, 8.40955, 8.451297], [-0.073454, 4.389509, 8.71942], [1.159611, 2.681373, 7.475032], [1.15795, 6.190148, 7.511995], [2.390352, 4.442857, 6.297688], [2.373125, 8.029363, 6.246872], [1.151807, 6.167694, 5.052405], [1.143684, 2.6344, 5.144649], [2.404452, 6.657436, 14.485426], [4.876049, 10.196143, 14.251497], [3.639758, 8.499765, 15.626044], [2.402662, 4.403235, 15.422705], [4.876217, 10.31211, 16.726694], [3.64014, 6.220347, 16.560084], [2.404639, 4.549123, 17.870766], [2.403119, 8.038839, 17.680076], [4.855607, 2.960568, 0.678532], [4.855008, 6.44947, 0.485856], [3.619442, 4.778723, 1.798699], [2.384076, 0.687409, 1.630038], [4.856587, 6.596098, 2.933542], [3.619802, 2.49899, 2.738773], [2.38377, 0.801477, 4.106798], [4.855483, 4.343263, 3.873211], [-1.299407, 8.362657, 13.207818], [3.636661, 4.83405, 13.307334], [2.398119, 2.970001, 12.074001], [2.397297, 6.549801, 12.069702], [3.630986, 4.812103, 10.856812], [3.627387, 8.342773, 10.934717], [4.871417, 6.588459, 9.6604], [3.624592, 2.611365, 9.932663], [3.629564, 8.401305, 8.464365], [2.392791, 4.383502, 8.723406], [3.601729, 2.692198, 7.469573], [3.628514, 6.142011, 7.488528], [4.861666, 4.444426, 6.293655], [4.87521, 8.028292, 6.247417], [3.621402, 6.161054, 5.050391], [3.618579, 2.638209, 5.140833], [4.877379, 6.657619, 14.485746], [-0.067109, 10.19456, 14.249702], [-1.302984, 8.500518, 15.615009], [4.875322, 4.403435, 15.423113], [-0.067057, 10.311339, 16.725844], [-1.301252, 6.220876, 16.55902], [4.87685, 4.549094, 17.870852], [4.876789, 8.038715, 17.679907], [-0.086461, 2.959872, 0.67818], [-0.087485, 6.450248, 0.486624], [6.0915, 4.778033, 1.798412], [4.855625, 0.687123, 1.62824], [-0.086332, 6.594657, 2.935463], [6.091828, 2.498979, 2.739372], [4.856047, 0.802534, 4.101778], [-0.086954, 4.34155, 3.876507], [1.172323, 8.362738, 13.208983], [6.111374, 4.834818, 13.303475], [4.870498, 2.978105, 12.092464], [4.871075, 6.549999, 12.07096], [6.102112, 4.818083, 10.849931], [-1.317368, 8.326722, 10.872628], [-0.07809, 6.610863, 9.643908], [6.107131, 2.612857, 9.932336], [-1.273657, 8.408563, 8.451004], [4.867183, 4.372088, 8.714506], [6.135266, 2.692196, 7.469634], [6.096709, 6.188165, 7.51433], [-0.085019, 4.448941, 6.299395], [-0.082509, 8.029817, 6.278986], [6.092117, 6.164067, 5.056001], [6.087006, 2.636689, 5.142257]]}, "relaxed_by_dft_angstrom": {"symbols": ["Co", "Co", "Co", "Co", "Co", "Co", "Co", "Co", "Co", "Co", "Co", "Co", "Co", "Co", "Co", "Co", "Co", "Co", "Co", "Co", "Co", "Co", "Co", "Co", "Co", "Co", "Co", "Co", "Co", "Co", "Co", "Co", "Co", "Co", "Co", "Co", "Co", "Co", "Co", "Co", "Co", "Co", "Co", "Co", "Co", "Co", "Co", "Co", "Co", "Co", "Co", "Co", "Co", "Co", "Co", "Co", "Zn", "Co", "Co", "Co", "Co", "Co", "Co", "Co", "Co", "Co", "Co", "Co", "Co", "Co", "Co", "Co", "Co", "Co", "Co", "Co", "Co", "Co", "Co", "Co", "Co", "Co", "Co", "Co", "Co", "Co", "Co", "Co", "Co", "Co", "Co", "Co", "Co", "Co", "Co", "Co"], "cell": [[7.4136, 0.0, 0.0], [-1.2356, 7.573413, 0.0], [-1.215007, 3.408036, 18.323157]], "positions": [[-0.065725, 6.650711, 14.479427], [2.402925, 10.187234, 14.249774], [1.16827, 8.492983, 15.614629], [-0.067477, 4.398986, 15.423947], [2.404182, 10.310492, 16.724227], [1.167469, 6.219277, 16.559249], [-0.065685, 4.548503, 17.868737], [-0.067156, 8.03867, 17.679044], [2.384773, 2.960642, 0.678206], [2.383397, 6.452108, 0.48618], [1.149009, 4.783139, 1.797869], [-0.08563, 0.692533, 1.631656], [2.384664, 6.604928, 2.929099], [1.148717, 2.510721, 2.737693], [-0.08614, 0.814993, 4.100996], [2.381955, 4.353809, 3.873466], [3.642998, 8.34385, 13.237322], [1.166024, 4.82067, 13.299962], [-0.068037, 2.951627, 12.068824], [-0.07296, 6.548503, 12.055617], [1.156686, 4.801448, 10.857051], [1.157402, 8.318233, 10.864805], [2.388589, 6.589049, 9.66273], [1.155764, 2.591809, 9.8998], [1.119848, 8.410299, 8.450077], [-0.075829, 4.390017, 8.713708], [1.16312, 2.695495, 7.472522], [1.155492, 6.197784, 7.508157], [2.387439, 4.461749, 6.29629], [2.378545, 8.040882, 6.265611], [1.152815, 6.184177, 5.059678], [1.144317, 2.649387, 5.136571], [2.401481, 6.646937, 14.486862], [4.875959, 10.189689, 14.249078], [3.639405, 8.493171, 15.628427], [2.402226, 4.396203, 15.426072], [4.876724, 10.309436, 16.72506], [3.639373, 6.216413, 16.5617], [2.404279, 4.548046, 17.870421], [2.402506, 8.039058, 17.680189], [4.855494, 2.962305, 0.678255], [4.854838, 6.451699, 0.486243], [3.620163, 4.782859, 1.79917], [2.383173, 0.692045, 1.632139], [4.856819, 6.605302, 2.92853], [3.620288, 2.505943, 2.742396], [2.384904, 0.816894, 4.100251], [4.857401, 4.357983, 3.873344], [-1.301004, 8.351046, 13.206769], [3.636572, 4.820776, 13.308568], [2.393503, 2.956213, 12.068103], [2.399717, 6.536358, 12.071731], [3.63109, 4.788552, 10.863562], [3.626148, 8.328676, 10.941246], [4.869381, 6.58611, 9.663163], [3.62873, 2.598112, 9.925334], [3.631571, 8.415587, 8.473754], [2.390774, 4.389397, 8.723638], [3.604282, 2.689917, 7.47429], [3.629283, 6.157944, 7.490561], [4.862164, 4.458263, 6.299812], [4.871886, 8.038313, 6.264782], [3.622394, 6.16255, 5.038505], [3.623716, 2.65438, 5.137174], [4.878934, 6.647732, 14.488323], [-0.06729, 10.185807, 14.246812], [-1.302979, 8.492173, 15.614196], [4.874635, 4.397972, 15.424482], [-0.06756, 10.307902, 16.722292], [-1.301726, 6.218735, 16.559708], [4.876773, 4.548713, 17.870301], [4.877011, 8.039291, 17.679258], [-0.086871, 2.960889, 0.677934], [-0.087647, 6.452158, 0.487746], [6.091617, 4.781797, 1.798092], [4.854957, 0.692573, 1.629527], [-0.08571, 6.600605, 2.936536], [6.09213, 2.504191, 2.741816], [4.855203, 0.807723, 4.110264], [-0.087032, 4.354514, 3.871411], [1.173402, 8.350809, 13.207771], [6.111385, 4.825308, 13.302682], [4.871375, 2.965192, 12.110226], [4.868383, 6.538949, 12.074119], [6.105463, 4.797499, 10.85424], [-1.322535, 8.315661, 10.861952], [-0.078101, 6.593742, 9.64294], [6.099759, 2.602097, 9.924907], [-1.271602, 8.408769, 8.448973], [4.867275, 4.387473, 8.723229], [6.131588, 2.690001, 7.469875], [6.097941, 6.199103, 7.507114], [-0.080191, 4.459808, 6.289555], [-0.082636, 8.050645, 6.274361], [6.090353, 6.180106, 5.062198], [6.083446, 2.652147, 5.135381]]}}, {"cell": "(10-13) twin boundary with one Zn", "site": "in place of one Co, 0.0 Å from site 1, with like sites only 2.33 Å apart, 11 neighbours at 2.39–2.51 Å and the next at 3.38", "energy_from_the_grain_eV": -0.011, "dft_version": "0.2.0", "k_mesh": [5, 4, 2], "energy_eV": -490818.0590424336, "stress_GPa": [[0.9256, -0.043, 0.0237], [-0.043, -0.806, 0.5723], [0.0237, 0.5723, -1.8443]], "total_site_moment_bohr_magnetons": 180.45, "start_made_by": "relaxation in the learned potential PET-OMat", "start_angstrom": {"symbols": ["Co", "Co", "Co", "Co", "Co", "Co", "Co", "Co", "Co", "Co", "Co", "Co", "Co", "Co", "Co", "Co", "Co", "Co", "Co", "Co", "Co", "Co", "Co", "Co", "Co", "Co", "Co", "Co", "Co", "Co", "Co", "Co", "Co", "Co", "Co", "Co", "Co", "Co", "Co", "Co", "Co", "Co", "Co", "Co", "Co", "Co", "Co", "Co", "Co", "Co", "Co", "Co", "Co", "Co", "Co", "Co", "Co", "Co", "Co", "Co", "Co", "Co", "Co", "Zn", "Co", "Co", "Co", "Co", "Co", "Co", "Co", "Co", "Co", "Co", "Co", "Co", "Co", "Co", "Co", "Co", "Co", "Co", "Co", "Co", "Co", "Co", "Co", "Co", "Co", "Co", "Co", "Co", "Co", "Co", "Co", "Co"], "cell": [[7.4136, 0.0, 0.0], [-1.2356, 7.573413, 0.0], [-1.215007, 3.408036, 18.323157]], "positions": [[-0.065186, 6.655121, 14.479008], [2.404514, 10.194154, 14.245353], [1.168872, 8.499559, 15.614113], [-0.067329, 4.40185, 15.418677], [2.405463, 10.310908, 16.721986], [1.169462, 6.219813, 16.555062], [-0.066141, 4.548681, 17.866738], [-0.066585, 8.03919, 17.674645], [2.384494, 2.95858, 0.675095], [2.383713, 6.450388, 0.480877], [1.148012, 4.780312, 1.795069], [-0.08687, 0.692685, 1.62744], [2.383834, 6.591089, 2.931868], [1.150307, 2.501466, 2.74171], [-0.08588, 0.796126, 4.103216], [2.375456, 4.365372, 3.859862], [3.643916, 8.359398, 13.212075], [1.166285, 4.831735, 13.299727], [-0.072717, 2.965168, 12.069365], [-0.072863, 6.551448, 12.060199], [1.157911, 4.81162, 10.852579], [1.150622, 8.330636, 10.884801], [2.391426, 6.622456, 9.646664], [1.157233, 2.592276, 9.900821], [1.156261, 8.406845, 8.462921], [-0.077926, 4.379326, 8.720312], [1.165432, 2.670517, 7.47668], [1.152659, 6.185436, 7.515289], [2.372554, 4.465581, 6.320261], [2.3897, 7.985016, 6.319805], [1.148951, 6.165618, 5.059584], [1.098974, 2.639638, 5.146199], [2.406159, 6.654868, 14.479179], [4.875818, 10.19453, 14.244524], [3.640282, 8.499135, 15.613593], [2.403949, 4.401511, 15.418468], [4.876085, 10.310565, 16.722255], [3.641066, 6.2194, 16.555171], [2.405688, 4.547975, 17.866115], [2.405078, 8.038305, 17.674299], [4.856837, 2.958285, 0.675041], [4.856171, 6.451393, 0.482938], [3.62075, 4.7804, 1.790863], [2.385034, 0.686824, 1.625179], [4.857374, 6.595742, 2.936377], [3.620952, 2.505322, 2.712618], [2.366753, 0.776458, 4.091403], [4.864211, 4.367318, 3.860008], [-1.29828, 8.35945, 13.210401], [3.637894, 4.831434, 13.299878], [2.396769, 2.967202, 12.073951], [2.398184, 6.550732, 12.060544], [3.631179, 4.81383, 10.853766], [3.625506, 8.331492, 10.885581], [4.862857, 6.621512, 9.645505], [3.628807, 2.589351, 9.910501], [3.629521, 8.406782, 8.46162], [2.389162, 4.394624, 8.732705], [3.630822, 2.697093, 7.561002], [3.628658, 6.183918, 7.51927], [4.877098, 4.46497, 6.320552], [4.856776, 8.034245, 6.287649], [3.622275, 6.157409, 5.063481], [3.618037, 2.607214, 5.176765], [4.877551, 6.655275, 14.479061], [-0.067121, 10.194552, 14.244763], [-1.302073, 8.499368, 15.612971], [4.875681, 4.402101, 15.417963], [-0.066767, 10.310819, 16.72246], [-1.301481, 6.220364, 16.556318], [4.877629, 4.548591, 17.86625], [4.875824, 8.039493, 17.673817], [-0.086708, 2.961605, 0.677427], [-0.088099, 6.451165, 0.483387], [6.091803, 4.776116, 1.793036], [4.85583, 0.685787, 1.625021], [-0.084901, 6.599469, 2.933862], [6.089579, 2.500124, 2.742531], [4.873556, 0.771431, 4.093073], [-0.088067, 4.357957, 3.871993], [1.173098, 8.359062, 13.212676], [6.109623, 4.831613, 13.299693], [4.871406, 2.967342, 12.073769], [4.870606, 6.550837, 12.060563], [6.103948, 4.812033, 10.8524], [-1.317328, 8.330892, 10.879884], [-0.080442, 6.614897, 9.644531], [6.100696, 2.592123, 9.900852], [-1.313949, 8.411978, 8.458843], [4.872093, 4.393197, 8.733117], [6.095245, 2.669234, 7.476033], [6.099332, 6.191445, 7.513006], [-0.083983, 4.455385, 6.304793], [-0.080785, 8.037105, 6.287866], [6.095375, 6.174092, 5.063945], [6.135549, 2.638232, 5.145158]]}, "relaxed_by_dft_angstrom": {"symbols": ["Co", "Co", "Co", "Co", "Co", "Co", "Co", "Co", "Co", "Co", "Co", "Co", "Co", "Co", "Co", "Co", "Co", "Co", "Co", "Co", "Co", "Co", "Co", "Co", "Co", "Co", "Co", "Co", "Co", "Co", "Co", "Co", "Co", "Co", "Co", "Co", "Co", "Co", "Co", "Co", "Co", "Co", "Co", "Co", "Co", "Co", "Co", "Co", "Co", "Co", "Co", "Co", "Co", "Co", "Co", "Co", "Co", "Co", "Co", "Co", "Co", "Co", "Co", "Zn", "Co", "Co", "Co", "Co", "Co", "Co", "Co", "Co", "Co", "Co", "Co", "Co", "Co", "Co", "Co", "Co", "Co", "Co", "Co", "Co", "Co", "Co", "Co", "Co", "Co", "Co", "Co", "Co", "Co", "Co", "Co", "Co"], "cell": [[7.4136, 0.0, 0.0], [-1.2356, 7.573413, 0.0], [-1.215007, 3.408036, 18.323157]], "positions": [[-0.065778, 6.646996, 14.479924], [2.404706, 10.188867, 14.244753], [1.167838, 8.493116, 15.613556], [-0.067332, 4.398214, 15.421216], [2.405121, 10.303581, 16.728088], [1.1689, 6.216477, 16.556388], [-0.06561, 4.54333, 17.871166], [-0.067257, 8.039231, 17.673083], [2.38378, 2.952922, 0.682857], [2.3812, 6.451055, 0.477592], [1.149656, 4.771877, 1.805649], [-0.088335, 0.687282, 1.635317], [2.385858, 6.580846, 2.943588], [1.146087, 2.499786, 2.741518], [-0.085411, 0.792036, 4.102202], [2.379713, 4.368407, 3.861153], [3.6436, 8.350962, 13.215125], [1.166933, 4.822035, 13.296521], [-0.072541, 2.956052, 12.070506], [-0.07292, 6.545451, 12.061734], [1.159069, 4.803788, 10.857073], [1.14968, 8.328525, 10.884528], [2.392047, 6.619107, 9.642313], [1.155142, 2.593813, 9.899647], [1.156317, 8.418483, 8.470253], [-0.078125, 4.387111, 8.721114], [1.161532, 2.68017, 7.478407], [1.154319, 6.200736, 7.512561], [2.376884, 4.46819, 6.310683], [2.389149, 7.996472, 6.313491], [1.144984, 6.185616, 5.061078], [1.10428, 2.647456, 5.148218], [2.405776, 6.645018, 14.480663], [4.875805, 10.188587, 14.245965], [3.640705, 8.493212, 15.61273], [2.403637, 4.397144, 15.419374], [4.876664, 10.307916, 16.720648], [3.639673, 6.217078, 16.555346], [2.406089, 4.54474, 17.866915], [2.404868, 8.037056, 17.67078], [4.856968, 2.952118, 0.682512], [4.858739, 6.453323, 0.478938], [3.620154, 4.788704, 1.780255], [2.385085, 0.681094, 1.627278], [4.860299, 6.585659, 2.94456], [3.620686, 2.514675, 2.703715], [2.376636, 0.789288, 4.098382], [4.859839, 4.371347, 3.861696], [-1.298312, 8.351379, 13.211176], [3.638423, 4.821597, 13.297813], [2.398991, 2.960188, 12.075493], [2.398276, 6.543814, 12.058745], [3.630138, 4.805186, 10.853809], [3.625413, 8.327992, 10.883949], [4.861429, 6.618733, 9.645364], [3.627333, 2.584606, 9.903837], [3.631639, 8.420222, 8.469535], [2.391004, 4.395727, 8.725334], [3.631242, 2.704616, 7.543355], [3.627821, 6.198711, 7.514558], [4.871654, 4.464894, 6.309268], [4.863556, 8.045277, 6.289525], [3.622833, 6.195102, 5.063633], [3.618515, 2.630249, 5.157895], [4.876937, 6.646598, 14.479317], [-0.067123, 10.188191, 14.245506], [-1.302527, 8.492712, 15.612185], [4.874372, 4.398386, 15.419313], [-0.066928, 10.306922, 16.720773], [-1.302118, 6.216817, 16.555809], [4.876315, 4.546721, 17.867487], [4.875897, 8.039046, 17.672011], [-0.086066, 2.959701, 0.670988], [-0.088037, 6.447987, 0.485588], [6.092065, 4.769473, 1.803327], [4.857161, 0.683117, 1.621117], [-0.088614, 6.598922, 2.930579], [6.094104, 2.500283, 2.741151], [4.863747, 0.791853, 4.092871], [-0.087528, 4.363409, 3.878369], [1.174008, 8.350472, 13.215957], [6.110363, 4.822269, 13.295637], [4.870658, 2.960193, 12.074915], [4.87022, 6.543062, 12.059892], [6.102443, 4.803932, 10.856668], [-1.318075, 8.326179, 10.876438], [-0.078141, 6.61563, 9.6468], [6.100186, 2.593257, 9.899146], [-1.312443, 8.409612, 8.460659], [4.868751, 4.394157, 8.725296], [6.102444, 2.678138, 7.476316], [6.098774, 6.19737, 7.515459], [-0.081697, 4.468936, 6.310617], [-0.086596, 8.047156, 6.28936], [6.095684, 6.189902, 5.070237], [6.13145, 2.647337, 5.146132]]}}, {"cell": "clean Σ7(0001) twist boundary", "dft_version": "0.2.0", "k_mesh": [5, 5, 2], "energy_eV": -431046.17620130535, "stress_GPa": [[-1.3442, -0.006, 0.0108], [-0.006, -1.329, -0.0313], [0.0108, -0.0313, -3.2466]], "total_site_moment_bohr_magnetons": 160.09, "start_made_by": "relaxation in the learned potential PET-OMat", "start_angstrom": {"symbols": ["Co", "Co", "Co", "Co", "Co", "Co", "Co", "Co", "Co", "Co", "Co", "Co", "Co", "Co", "Co", "Co", "Co", "Co", "Co", "Co", "Co", "Co", "Co", "Co", "Co", "Co", "Co", "Co", "Co", "Co", "Co", "Co", "Co", "Co", "Co", "Co", "Co", "Co", "Co", "Co", "Co", "Co", "Co", "Co", "Co", "Co", "Co", "Co", "Co", "Co", "Co", "Co", "Co", "Co", "Co", "Co", "Co", "Co", "Co", "Co", "Co", "Co", "Co", "Co", "Co", "Co", "Co", "Co", "Co", "Co", "Co", "Co", "Co", "Co", "Co", "Co", "Co", "Co", "Co", "Co", "Co", "Co", "Co", "Co"], "cell": [[6.178, 2.140122, 0.0], [1.2356, 6.420366, 0.0], [1.2356, -3.56687, 24.167073]], "positions": [[3.109958, 3.232717, 21.205928], [8.099019, 4.728176, 19.216501], [3.102737, -1.06841, 21.168282], [1.842533, -1.735277, 19.167559], [4.30839, 1.082923, 21.205928], [3.066512, 0.329176, 19.167559], [5.570951, 3.195693, 21.205928], [4.329766, 2.503778, 19.193029], [5.565366, -1.063092, 21.180393], [5.607125, 4.547676, 19.216501], [6.792076, 1.072266, 21.168282], [5.461155, 0.375604, 19.216501], [8.036886, 3.227232, 21.168282], [6.844653, 2.497068, 19.167559], [0.62075, 0.366037, 1.018913], [8.038783, 4.641519, 23.182431], [1.853599, 2.504658, 1.017459], [1.856845, -1.771724, 23.183884], [3.093213, 4.64079, 1.018913], [3.09092, 0.359794, 23.183884], [4.332936, 6.784751, 1.018913], [4.329766, 2.503778, 23.198662], [4.329766, 2.503778, 1.002681], [4.326596, -1.777195, 23.182431], [5.568612, 4.647761, 1.017459], [5.56632, 0.366766, 23.182431], [6.802687, 6.77928, 1.017459], [6.805933, 2.502897, 23.183884], [0.560513, 0.27938, 4.984842], [5.549575, 1.774838, 2.995415], [1.814879, 2.510487, 5.033784], [0.622646, 1.780323, 3.033061], [3.198378, 4.631952, 4.984842], [1.867456, 3.935289, 3.033061], [3.052408, 0.459879, 4.984842], [3.094166, 6.070648, 3.02095], [4.329766, 2.503778, 5.008314], [3.088582, 1.811862, 2.995415], [5.593021, 4.678379, 5.033784], [4.351142, 3.924633, 2.995415], [6.816999, 6.742833, 5.033784], [5.556796, 6.075965, 3.033061], [1.35106, -1.677017, 15.078952], [6.196111, 0.234161, 17.068379], [4.862754, 3.838095, 15.116598], [3.460077, 3.582513, 17.117321], [7.140845, 2.893567, 15.078952], [5.698824, 2.717583, 17.117321], [3.261794, -0.125582, 15.078952], [1.858566, -0.349718, 17.091851], [6.800966, 5.357274, 15.104486], [4.126539, -1.165478, 17.068379], [2.90772, 2.2982, 15.116598], [7.609048, 4.162406, 17.068379], [5.218825, 1.375039, 15.116598], [3.830398, 1.211237, 17.117321], [2.564355, 4.742569, 11.098894], [6.095178, 0.264987, 13.102449], [4.855951, 3.824851, 11.100347], [3.448776, 3.620003, 13.100996], [7.151322, 2.913273, 11.098894], [5.736941, 2.708625, 13.100996], [3.273622, -0.144509, 11.098894], [1.858566, -0.349718, 13.086218], [6.800966, 5.357274, 11.115126], [5.38591, 5.152064, 13.102449], [2.922591, 2.298931, 11.100347], [1.508211, 2.094282, 13.102449], [5.210756, 1.387552, 11.100347], [3.803581, 1.182705, 13.100996], [2.463421, 4.773394, 7.132964], [7.308473, 6.684573, 9.122391], [4.829134, 3.796319, 7.084023], [3.440708, 3.632517, 9.084745], [1.050484, 0.84515, 7.132964], [5.751812, 2.709356, 9.084745], [4.532993, 6.173033, 7.132964], [1.858566, -0.349718, 9.096857], [6.800966, 5.357274, 7.109492], [5.397738, 5.133138, 9.122391], [2.960709, 2.289972, 7.084023], [1.518688, 2.113989, 9.122391], [5.199456, 1.425042, 7.084023], [3.796779, 1.169461, 9.084745]]}, "relaxed_by_dft_angstrom": {"symbols": ["Co", "Co", "Co", "Co", "Co", "Co", "Co", "Co", "Co", "Co", "Co", "Co", "Co", "Co", "Co", "Co", "Co", "Co", "Co", "Co", "Co", "Co", "Co", "Co", "Co", "Co", "Co", "Co", "Co", "Co", "Co", "Co", "Co", "Co", "Co", "Co", "Co", "Co", "Co", "Co", "Co", "Co", "Co", "Co", "Co", "Co", "Co", "Co", "Co", "Co", "Co", "Co", "Co", "Co", "Co", "Co", "Co", "Co", "Co", "Co", "Co", "Co", "Co", "Co", "Co", "Co", "Co", "Co", "Co", "Co", "Co", "Co", "Co", "Co", "Co", "Co", "Co", "Co", "Co", "Co", "Co", "Co", "Co", "Co"], "cell": [[6.178, 2.140122, 0.0], [1.2356, 6.420366, 0.0], [1.2356, -3.56687, 24.167073]], "positions": [[3.113488, 3.237392, 21.178122], [8.104955, 4.732617, 19.207993], [3.109112, -1.064983, 21.14821], [1.845696, -1.74068, 19.164713], [4.302576, 1.083643, 21.178122], [3.06961, 0.334617, 19.164713], [5.573234, 3.190298, 21.178122], [4.329766, 2.503778, 19.206269], [5.565366, -1.063092, 21.175832], [5.608003, 4.540315, 19.207993], [6.791856, 1.065032, 21.14821], [5.454341, 0.378523, 19.207993], [8.030731, 3.231041, 21.14821], [6.838393, 2.497031, 19.164713], [0.619379, 0.366729, 1.002921], [8.040153, 4.640826, 23.198422], [1.853692, 2.502887, 0.995248], [1.855358, -1.77269, 23.206095], [3.093298, 4.639257, 1.002921], [3.0925, 0.358989, 23.206095], [4.334221, 6.785591, 1.002921], [4.329766, 2.503778, 23.218346], [4.329766, 2.503778, 0.982997], [4.325311, -1.778036, 23.198422], [5.567032, 4.648567, 0.995248], [5.566234, 0.368299, 23.198422], [6.804175, 6.780246, 0.995248], [6.805841, 2.504668, 23.206095], [0.554578, 0.274939, 4.99335], [5.546044, 1.770163, 3.023222], [1.821139, 2.510525, 5.03663], [0.628802, 1.776515, 3.053133], [3.205192, 4.629032, 4.99335], [1.867677, 3.942524, 3.053133], [3.051529, 0.467241, 4.99335], [3.094166, 6.070648, 3.025511], [4.329766, 2.503778, 4.995074], [3.086298, 1.817257, 3.023222], [5.589923, 4.672939, 5.03663], [4.356956, 3.923913, 3.023222], [6.813837, 6.748235, 5.03663], [5.55042, 6.072539, 3.053133], [1.356725, -1.678507, 15.106758], [6.203522, 0.234343, 17.076887], [4.869883, 3.839346, 15.13667], [3.459219, 3.588715, 17.120167], [7.136722, 2.889405, 15.106758], [5.704623, 2.715225, 17.120167], [3.260251, -0.119931, 15.106758], [1.858566, -0.349718, 17.078611], [6.800966, 5.357274, 15.109048], [4.122676, -1.15915, 17.076887], [2.903072, 2.303748, 15.13667], [7.6055, 4.155896, 17.076887], [5.216344, 1.368239, 15.13667], [3.825457, 1.207394, 17.120167], [2.563706, 4.741177, 11.114885], [6.095826, 0.266379, 13.086458], [4.854928, 3.8263, 11.122559], [3.44701, 3.619842, 13.078785], [7.15044, 2.914531, 11.114885], [5.737685, 2.710235, 13.078785], [3.275152, -0.144374, 11.114885], [1.858566, -0.349718, 13.066533], [6.800966, 5.357274, 11.13481], [5.384381, 5.15193, 13.086458], [2.921848, 2.29732, 11.122559], [1.509092, 2.093025, 13.086458], [5.212523, 1.387713, 11.122559], [3.804604, 1.181256, 13.078785], [2.45601, 4.773212, 7.124457], [7.302807, 6.686062, 9.094585], [4.834076, 3.800162, 7.081176], [3.443188, 3.639317, 9.064674], [1.054032, 0.851659, 7.124457], [5.756461, 2.703808, 9.064674], [4.536856, 6.166706, 7.124457], [1.858566, -0.349718, 9.092295], [6.800966, 5.357274, 7.122733], [5.399281, 5.127486, 9.094585], [2.95491, 2.292331, 7.081176], [1.52281, 2.118151, 9.094585], [5.200313, 1.418841, 7.081176], [3.78965, 1.168209, 9.064674]]}}, {"cell": "Σ7(0001) twist boundary with one Zn", "site": "in place of one Co, 0.2 Å from site 1, with like sites only 2.26 Å apart, 10 neighbours at 2.31–2.55 Å and the next at 2.97", "energy_from_the_grain_eV": 0.073, "dft_version": "0.2.0", "k_mesh": [5, 5, 2], "energy_eV": -429240.04748233303, "stress_GPa": [[-1.6337, 0.0271, 0.2188], [0.0271, -1.607, 0.2572], [0.2188, 0.2572, -3.7707]], "total_site_moment_bohr_magnetons": 157.5, "start_made_by": "relaxation in the learned potential PET-OMat", "start_angstrom": {"symbols": ["Co", "Co", "Co", "Co", "Co", "Co", "Co", "Co", "Co", "Co", "Co", "Co", "Co", "Co", "Co", "Co", "Co", "Co", "Co", "Co", "Co", "Co", "Co", "Co", "Co", "Co", "Co", "Co", "Zn", "Co", "Co", "Co", "Co", "Co", "Co", "Co", "Co", "Co", "Co", "Co", "Co", "Co", "Co", "Co", "Co", "Co", "Co", "Co", "Co", "Co", "Co", "Co", "Co", "Co", "Co", "Co", "Co", "Co", "Co", "Co", "Co", "Co", "Co", "Co", "Co", "Co", "Co", "Co", "Co", "Co", "Co", "Co", "Co", "Co", "Co", "Co", "Co", "Co", "Co", "Co", "Co", "Co", "Co", "Co"], "cell": [[6.178, 2.140122, 0.0], [1.2356, 6.420366, 0.0], [1.2356, -3.56687, 24.167073]], "positions": [[3.170499, 3.304117, 21.175543], [8.154718, 4.789248, 19.193222], [3.173451, -1.002183, 21.15062], [1.916647, -1.697652, 19.156822], [4.360355, 1.150209, 21.178782], [3.114078, 0.377116, 19.179074], [5.630372, 3.259141, 21.172266], [4.373134, 2.562675, 19.208445], [5.631073, -0.987686, 21.174696], [5.695708, 4.616451, 19.212289], [6.86335, 1.136007, 21.147749], [5.529442, 0.479721, 19.222455], [8.09165, 3.302388, 21.149242], [6.890112, 2.566177, 19.170991], [0.686644, 0.442071, 0.99195], [8.102937, 4.713131, 23.195219], [1.922759, 2.584331, 0.987306], [1.920149, -1.700972, 23.202718], [3.16582, 4.714136, 0.993842], [3.155564, 0.431919, 23.200161], [4.404347, 6.862962, 0.994115], [4.394115, 2.576396, 23.212393], [4.393668, 2.578033, 0.97987], [4.390621, -1.705769, 23.191754], [5.630834, 4.724901, 0.98542], [5.631313, 0.439926, 23.191399], [6.871424, 6.855862, 0.988172], [6.869291, 2.577276, 23.199196], [0.647188, 0.38765, 4.992782], [5.603519, 1.843593, 2.99274], [1.905907, 2.629784, 5.036824], [0.698832, 1.881598, 3.001638], [3.279973, 4.699542, 5.006415], [1.945436, 4.031054, 3.045489], [3.193762, 0.527777, 5.010222], [3.181918, 6.144225, 2.980216], [4.345595, 2.568058, 5.002344], [3.143287, 1.88894, 3.02242], [5.616881, 4.764644, 5.049113], [4.426076, 3.992199, 3.026539], [6.864702, 6.789378, 5.029737], [5.62245, 6.146324, 3.041542], [1.299965, -1.740387, 15.121396], [6.142173, 0.13949, 17.080481], [4.812634, 3.762621, 15.146648], [3.399372, 3.530429, 17.123309], [7.081862, 2.827722, 15.117684], [5.673582, 2.6422, 17.137712], [3.205374, -0.181696, 15.114947], [1.80805, -0.398467, 17.085439], [6.738241, 5.285591, 15.118779], [4.034113, -1.245341, 17.070828], [2.843651, 2.238031, 15.145252], [7.556807, 4.100802, 17.101734], [5.166472, 1.300229, 15.143938], [3.791059, 1.160204, 17.115046], [2.499175, 4.662924, 11.133365], [6.036142, 0.194869, 13.101936], [4.791221, 3.75977, 11.140205], [3.386833, 3.551254, 13.094041], [7.088612, 2.842203, 11.136782], [5.678016, 2.641162, 13.090668], [3.214326, -0.217388, 11.13489], [1.797733, -0.419667, 13.080361], [6.736355, 5.287021, 11.150222], [5.323953, 5.081946, 13.10202], [2.864592, 2.225381, 11.139304], [1.449589, 2.024699, 13.097832], [5.15175, 1.311477, 11.142777], [3.744941, 1.113392, 13.093304], [2.405063, 4.667461, 7.118867], [7.240367, 6.616959, 9.102058], [4.791001, 3.74856, 7.084971], [3.383594, 3.56221, 9.073001], [0.964127, 0.759416, 7.258189], [5.671986, 2.626976, 9.102877], [4.431239, 6.091334, 7.129052], [1.793936, -0.43892, 9.12968], [6.751211, 5.287938, 7.128334], [5.337847, 5.059517, 9.09976], [2.892013, 2.200334, 7.107497], [1.461051, 2.051201, 9.120979], [5.119106, 1.340776, 7.09245], [3.724307, 1.084066, 9.085973]]}, "relaxed_by_dft_angstrom": {"symbols": ["Co", "Co", "Co", "Co", "Co", "Co", "Co", "Co", "Co", "Co", "Co", "Co", "Co", "Co", "Co", "Co", "Co", "Co", "Co", "Co", "Co", "Co", "Co", "Co", "Co", "Co", "Co", "Co", "Zn", "Co", "Co", "Co", "Co", "Co", "Co", "Co", "Co", "Co", "Co", "Co", "Co", "Co", "Co", "Co", "Co", "Co", "Co", "Co", "Co", "Co", "Co", "Co", "Co", "Co", "Co", "Co", "Co", "Co", "Co", "Co", "Co", "Co", "Co", "Co", "Co", "Co", "Co", "Co", "Co", "Co", "Co", "Co", "Co", "Co", "Co", "Co", "Co", "Co", "Co", "Co", "Co", "Co", "Co", "Co"], "cell": [[6.178, 2.140122, 0.0], [1.2356, 6.420366, 0.0], [1.2356, -3.56687, 24.167073]], "positions": [[3.164194, 3.305159, 21.186183], [8.153165, 4.791757, 19.192681], [3.170284, -1.004311, 21.159747], [1.910718, -1.697265, 19.141509], [4.359123, 1.146123, 21.192167], [3.113351, 0.373334, 19.179649], [5.623598, 3.259473, 21.190019], [4.367443, 2.568066, 19.210299], [5.626749, -0.987646, 21.181539], [5.695454, 4.613135, 19.216416], [6.861301, 1.136175, 21.153943], [5.522577, 0.479605, 19.217483], [8.08995, 3.301913, 21.158489], [6.894155, 2.562042, 19.184044], [0.686938, 0.445829, 0.980311], [8.100972, 4.711019, 23.191458], [1.923198, 2.58183, 1.003992], [1.92048, -1.696178, 23.193962], [3.160464, 4.720447, 1.007406], [3.155253, 0.431525, 23.193599], [4.405038, 6.866803, 1.01311], [4.394512, 2.577254, 23.204378], [4.396897, 2.58512, 0.99679], [4.391674, -1.70432, 23.184525], [5.632417, 4.725218, 1.006364], [5.630939, 0.441503, 23.184473], [6.871802, 6.858264, 1.011836], [6.869116, 2.576084, 23.199343], [0.66275, 0.395074, 4.977815], [5.614713, 1.856718, 2.974156], [1.903354, 2.623238, 5.04994], [0.699998, 1.889722, 2.990457], [3.285155, 4.72615, 5.003951], [1.953008, 4.0288, 3.031946], [3.192129, 0.534905, 5.016332], [3.176565, 6.152381, 2.974086], [4.363914, 2.582513, 5.016222], [3.151994, 1.895018, 3.018567], [5.634887, 4.764981, 5.047907], [4.421777, 4.001035, 3.015018], [6.878259, 6.799427, 5.017296], [5.627105, 6.149516, 3.042604], [1.30208, -1.733855, 15.112643], [6.1456, 0.141649, 17.077272], [4.814522, 3.763178, 15.148496], [3.407156, 3.530212, 17.114954], [7.079725, 2.832144, 15.120872], [5.675869, 2.646294, 17.156819], [3.209172, -0.180412, 15.108533], [1.804341, -0.393414, 17.08732], [6.74014, 5.289105, 15.119349], [4.037634, -1.237411, 17.076873], [2.8438, 2.238495, 15.1439], [7.558049, 4.1044, 17.102154], [5.169363, 1.304264, 15.140282], [3.795189, 1.161701, 17.117297], [2.498463, 4.66039, 11.134103], [6.035357, 0.192786, 13.105291], [4.791922, 3.755445, 11.135535], [3.389363, 3.549675, 13.098917], [7.087873, 2.838607, 11.125921], [5.677161, 2.639307, 13.091814], [3.210494, -0.217092, 11.131654], [1.795743, -0.420472, 13.081733], [6.733184, 5.283115, 11.143834], [5.323665, 5.0811, 13.103779], [2.861736, 2.223137, 11.134549], [1.450483, 2.023681, 13.095322], [5.153894, 1.308934, 11.136748], [3.744726, 1.110763, 13.094813], [2.408242, 4.641321, 7.110012], [7.238312, 6.61724, 9.099016], [4.775208, 3.740355, 7.078266], [3.378378, 3.552577, 9.070061], [0.957412, 0.736039, 7.246697], [5.663412, 2.623749, 9.098436], [4.431768, 6.088636, 7.129053], [1.790399, -0.446337, 9.119219], [6.742966, 5.274919, 7.12259], [5.336463, 5.054556, 9.102804], [2.88652, 2.189978, 7.117388], [1.453075, 2.040357, 9.122796], [5.114497, 1.333031, 7.079016], [3.722312, 1.073418, 9.090178]]}}, {"cell": "Σ7(0001) twist boundary with one Zn", "site": "in place of one Co, 0.1 Å from site 3, 12 neighbours at 2.45–2.54 Å and the next at 3.49", "energy_from_the_grain_eV": 0.117, "dft_version": "0.2.0", "k_mesh": [5, 5, 2], "energy_eV": -429240.0039236502, "stress_GPa": [[-1.7835, -0.0081, 0.0091], [-0.0081, -1.7624, -0.0287], [0.0091, -0.0287, -3.723]], "total_site_moment_bohr_magnetons": 157.53, "start_made_by": "relaxation in the learned potential PET-OMat", "start_angstrom": {"symbols": ["Co", "Co", "Co", "Co", "Co", "Co", "Co", "Co", "Co", "Co", "Co", "Co", "Co", "Co", "Co", "Co", "Co", "Co", "Co", "Co", "Co", "Co", "Co", "Co", "Co", "Co", "Co", "Co", "Co", "Co", "Co", "Co", "Co", "Co", "Co", "Co", "Zn", "Co", "Co", "Co", "Co", "Co", "Co", "Co", "Co", "Co", "Co", "Co", "Co", "Co", "Co", "Co", "Co", "Co", "Co", "Co", "Co", "Co", "Co", "Co", "Co", "Co", "Co", "Co", "Co", "Co", "Co", "Co", "Co", "Co", "Co", "Co", "Co", "Co", "Co", "Co", "Co", "Co", "Co", "Co", "Co", "Co", "Co", "Co"], "cell": [[6.178, 2.140122, 0.0], [1.2356, 6.420366, 0.0], [1.2356, -3.56687, 24.167073]], "positions": [[3.115929, 3.238381, 21.177163], [8.107868, 4.733815, 19.209478], [3.111425, -1.064388, 21.146762], [1.84792, -1.739657, 19.166673], [4.304616, 1.084449, 21.177163], [3.071729, 0.335218, 19.166673], [5.575634, 3.190849, 21.177163], [4.33206, 2.50456, 19.208514], [5.56766, -1.06231, 21.17431], [5.610346, 4.540352, 19.209478], [6.793979, 1.065891, 21.146762], [5.455965, 0.379634, 19.209478], [8.033177, 3.231932, 21.146762], [6.84093, 2.497752, 19.166673], [0.619156, 0.370396, 0.994804], [8.042829, 4.640235, 23.193144], [1.851906, 2.499996, 0.991023], [1.856407, -1.771373, 23.200668], [3.094351, 4.636417, 0.994804], [3.094951, 0.358425, 23.200668], [4.340272, 6.787109, 0.994804], [4.33206, 2.50456, 23.214285], [4.33206, 2.50456, 0.969446], [4.326224, -1.776899, 23.193144], [5.568184, 4.654719, 0.991023], [5.569525, 0.370098, 23.193144], [6.81169, 6.779331, 0.991023], [6.809221, 2.50626, 23.200668], [0.608088, 0.268596, 4.970058], [5.556465, 1.766062, 2.991001], [1.79049, 2.492515, 5.062638], [0.623798, 1.782032, 3.057867], [3.188048, 4.677731, 4.970058], [1.869519, 3.934618, 3.057867], [3.022044, 0.42723, 4.970058], [3.09646, 6.07143, 2.9892], [4.33206, 2.50456, 5.036689], [3.0803, 1.813442, 2.991001], [5.592415, 4.711645, 5.062638], [4.359414, 3.934174, 2.991001], [6.848876, 6.729883, 5.062638], [5.560463, 6.077273, 3.057867], [1.359316, -1.677831, 15.115388], [6.206584, 0.234886, 17.082535], [4.872311, 3.840304, 15.145096], [3.461676, 3.589184, 17.125617], [7.138776, 2.889983, 15.115388], [5.706564, 2.716021, 17.125617], [3.262488, -0.118839, 15.115388], [1.86086, -0.348936, 17.083971], [6.80326, 5.358056, 15.118066], [4.124792, -1.157584, 17.082535], [2.905147, 2.304558, 15.145096], [7.607203, 4.156133, 17.082535], [5.218722, 1.368817, 15.145096], [3.827939, 1.208474, 17.125617], [2.565255, 4.745148, 11.131063], [6.098588, 0.266339, 13.098303], [4.858903, 3.828279, 11.139676], [3.449573, 3.620924, 13.090447], [7.155868, 2.914362, 11.131063], [5.740104, 2.710633, 13.090447], [3.275055, -0.145831, 11.131063], [1.86086, -0.348936, 13.079778], [6.80326, 5.358056, 11.148337], [5.387152, 5.153529, 13.098303], [2.922264, 2.298959, 11.139676], [1.510439, 2.093812, 13.098303], [5.215012, 1.38644, 11.139676], [3.806503, 1.182122, 13.090447], [2.475944, 4.763299, 7.12661], [7.310681, 6.686964, 9.105235], [4.844596, 3.819969, 7.142093], [3.443906, 3.641649, 9.094031], [1.038243, 0.842511, 7.12661], [5.760886, 2.705179, 9.094031], [4.539591, 6.188113, 7.12661], [1.86086, -0.348936, 9.097313], [6.80326, 5.358056, 7.146269], [5.398679, 5.13304, 9.105235], [2.936613, 2.290725, 7.142093], [1.522418, 2.11404, 9.105235], [5.21497, 1.402985, 7.142093], [3.791389, 1.166851, 9.094031]]}, "relaxed_by_dft_angstrom": {"symbols": ["Co", "Co", "Co", "Co", "Co", "Co", "Co", "Co", "Co", "Co", "Co", "Co", "Co", "Co", "Co", "Co", "Co", "Co", "Co", "Co", "Co", "Co", "Co", "Co", "Co", "Co", "Co", "Co", "Co", "Co", "Co", "Co", "Co", "Co", "Co", "Co", "Zn", "Co", "Co", "Co", "Co", "Co", "Co", "Co", "Co", "Co", "Co", "Co", "Co", "Co", "Co", "Co", "Co", "Co", "Co", "Co", "Co", "Co", "Co", "Co", "Co", "Co", "Co", "Co", "Co", "Co", "Co", "Co", "Co", "Co", "Co", "Co", "Co", "Co", "Co", "Co", "Co", "Co", "Co", "Co", "Co", "Co", "Co", "Co"], "cell": [[6.178, 2.140122, 0.0], [1.2356, 6.420366, 0.0], [1.2356, -3.56687, 24.167073]], "positions": [[3.116554, 3.238654, 21.186007], [8.108186, 4.735928, 19.210765], [3.111236, -1.063395, 21.151493], [1.847828, -1.739073, 19.167517], [4.304068, 1.084853, 21.186007], [3.07127, 0.334847, 19.167517], [5.575557, 3.190171, 21.186007], [4.33206, 2.50456, 19.20966], [5.56766, -1.06231, 21.184025], [5.612018, 4.53902, 19.210765], [6.794932, 1.065557, 21.151493], [5.453975, 0.378853, 19.210765], [8.032411, 3.231273, 21.151493], [6.841482, 2.49754, 19.167517], [0.616042, 0.371015, 1.01126], [8.044453, 4.638496, 23.188463], [1.855094, 2.501006, 1.00589], [1.858581, -1.770335, 23.197612], [3.095373, 4.63341, 1.01126], [3.092966, 0.35979, 23.197612], [4.342364, 6.789498, 1.01126], [4.33206, 2.50456, 23.219708], [4.33206, 2.50456, 0.952973], [4.323906, -1.777435, 23.188463], [5.567466, 4.651452, 1.00589], [5.57022, 0.372374, 23.188463], [6.80922, 6.781587, 1.00589], [6.809032, 2.503858, 23.197612], [0.599575, 0.260042, 4.967821], [5.545305, 1.766747, 2.987668], [1.795967, 2.499929, 5.063627], [0.630916, 1.784143, 3.048887], [3.199712, 4.674636, 4.967821], [1.864131, 3.939728, 3.048887], [3.018893, 0.438879, 4.967821], [3.09646, 6.07143, 2.986377], [4.33206, 2.50456, 5.062049], [3.086473, 1.822765, 2.987668], [5.596096, 4.703196, 5.063627], [4.364402, 3.924167, 2.987668], [6.839717, 6.73092, 5.063627], [5.558732, 6.070052, 3.048887], [1.358843, -1.678166, 15.114682], [6.206778, 0.234805, 17.084328], [4.87138, 3.840007, 15.144167], [3.461802, 3.589059, 17.127811], [7.138722, 2.89056, 15.114682], [5.706392, 2.715976, 17.127811], [3.263015, -0.119081, 15.114682], [1.86086, -0.348936, 17.086193], [6.80326, 5.358056, 15.119416], [4.124766, -1.157375, 17.084328], [2.905868, 2.303901, 15.144167], [7.607035, 4.156005, 17.084328], [5.218931, 1.369771, 15.144167], [3.827985, 1.208644, 17.127811], [2.56663, 4.745835, 11.129429], [6.099146, 0.266211, 13.09948], [4.859017, 3.826485, 11.134024], [3.449554, 3.621249, 13.09013], [7.155776, 2.912829, 11.129429], [5.740394, 2.710488, 13.09013], [3.273773, -0.144985, 11.129429], [1.86086, -0.348936, 13.083121], [6.80326, 5.358056, 11.146922], [5.386983, 5.154075, 13.09948], [2.923761, 2.299955, 11.134024], [1.51005, 2.093392, 13.09948], [5.213402, 1.387239, 11.134024], [3.806232, 1.181942, 13.09013], [2.476643, 4.757238, 7.118008], [7.315172, 6.685116, 9.108371], [4.835236, 3.824497, 7.128602], [3.442442, 3.638094, 9.087052], [1.032645, 0.844937, 7.118008], [5.758538, 2.708225, 9.087052], [4.544492, 6.191748, 7.118008], [1.86086, -0.348936, 9.077376], [6.80326, 5.358056, 7.151187], [5.398036, 5.137855, 9.108371], [2.937372, 2.280355, 7.128602], [1.518571, 2.111074, 9.108371], [5.223571, 1.408827, 7.128602], [3.7952, 1.167361, 9.087052]]}}, {"cell": "Σ7(0001) twist boundary with one Zn", "site": "in place of one Co, 0.1 Å from site 2, with like sites only 2.35 Å apart, 12 neighbours at 2.34–2.83 Å and the next at 3.13", "energy_from_the_grain_eV": 0.14, "dft_version": "0.2.0", "k_mesh": [5, 5, 2], "energy_eV": -429239.9801821488, "stress_GPa": [[-1.7977, -0.0527, -0.4054], [-0.0527, -1.6442, -0.4101], [-0.4054, -0.4101, -3.7442]], "total_site_moment_bohr_magnetons": 157.53, "start_made_by": "relaxation in the learned potential PET-OMat", "start_angstrom": {"symbols": ["Co", "Co", "Co", "Co", "Co", "Co", "Co", "Co", "Co", "Co", "Co", "Co", "Co", "Co", "Co", "Co", "Co", "Co", "Co", "Co", "Co", "Co", "Co", "Co", "Co", "Co", "Co", "Co", "Co", "Co", "Co", "Co", "Co", "Co", "Co", "Co", "Co", "Co", "Zn", "Co", "Co", "Co", "Co", "Co", "Co", "Co", "Co", "Co", "Co", "Co", "Co", "Co", "Co", "Co", "Co", "Co", "Co", "Co", "Co", "Co", "Co", "Co", "Co", "Co", "Co", "Co", "Co", "Co", "Co", "Co", "Co", "Co", "Co", "Co", "Co", "Co", "Co", "Co", "Co", "Co", "Co", "Co", "Co", "Co"], "cell": [[6.178, 2.140122, 0.0], [1.2356, 6.420366, 0.0], [1.2356, -3.56687, 24.167073]], "positions": [[3.049058, 3.148518, 21.181107], [8.051275, 4.641885, 19.23397], [3.040813, -1.150623, 21.14521], [1.776092, -1.804365, 19.18436], [4.239725, 0.996356, 21.174296], [3.034836, 0.275904, 19.16099], [5.511954, 3.104271, 21.174168], [4.285673, 2.438864, 19.211919], [5.493484, -1.158855, 21.17535], [5.523475, 4.466662, 19.190083], [6.716569, 0.973836, 21.155722], [5.397149, 0.273053, 19.203851], [7.964392, 3.134884, 21.149545], [6.783318, 2.409766, 19.161763], [0.530267, 0.248015, 0.995042], [7.958683, 4.538948, 23.19239], [1.764292, 2.384132, 0.989491], [1.775536, -1.87512, 23.202457], [2.995924, 4.518944, 0.995882], [3.011313, 0.255702, 23.200807], [4.236892, 6.669285, 0.998388], [4.250953, 2.398387, 23.212018], [4.236021, 2.384202, 0.981212], [4.243141, -1.882365, 23.193475], [5.474679, 4.532276, 0.984605], [5.483304, 0.261468, 23.196468], [6.709204, 6.671075, 0.986372], [6.723563, 2.401941, 23.204104], [0.483332, 0.125753, 5.0412], [5.452512, 1.65656, 3.025084], [1.760711, 2.360502, 5.037215], [0.535999, 1.638143, 3.009658], [2.994609, 4.404598, 4.970213], [1.732503, 3.804615, 3.035595], [2.865167, 0.31283, 5.005338], [2.983255, 5.922707, 3.020139], [4.220775, 2.342448, 4.999643], [2.989765, 1.679906, 3.031735], [5.470587, 4.552653, 5.035648], [4.239235, 3.794427, 2.989956], [6.692597, 6.684213, 5.042963], [5.444631, 5.964614, 3.009999], [1.428509, -1.595054, 15.119237], [6.256678, 0.3425, 17.100469], [4.944144, 3.936741, 15.138012], [3.530362, 3.661389, 17.131391], [7.210334, 2.976243, 15.112428], [5.751548, 2.801445, 17.111223], [3.33206, -0.03442, 15.119122], [1.909689, -0.286119, 17.082428], [6.878447, 5.454884, 15.116933], [4.207396, -1.079469, 17.090226], [2.981469, 2.393388, 15.144637], [7.669188, 4.237435, 17.058434], [5.284379, 1.459776, 15.149661], [3.867316, 1.259315, 17.134808], [2.660648, 4.86622, 11.130667], [6.18208, 0.373029, 13.099761], [4.955803, 3.943909, 11.140625], [3.532303, 3.726012, 13.088799], [7.251992, 3.033556, 11.135961], [5.82203, 2.813254, 13.090176], [3.375904, -0.024155, 11.131353], [1.946574, -0.246301, 13.080948], [6.906523, 5.476495, 11.146146], [5.473342, 5.258422, 13.095995], [3.018925, 2.413042, 11.142343], [1.594145, 2.198857, 13.10067], [5.31256, 1.499549, 11.137171], [3.89054, 1.284899, 13.092852], [2.628406, 4.975263, 7.136478], [7.422705, 6.809912, 9.085418], [4.924704, 3.911717, 7.221756], [3.53702, 3.771523, 9.104337], [1.153925, 0.966845, 7.099526], [5.877311, 2.823393, 9.0993], [4.729852, 6.372518, 7.151687], [1.986534, -0.206246, 9.110907], [6.925556, 5.477751, 7.134368], [5.509739, 5.262064, 9.117793], [3.029648, 2.468758, 7.087237], [1.626473, 2.236312, 9.105021], [5.335124, 1.54745, 7.090883], [3.903799, 1.319928, 9.081634]]}, "relaxed_by_dft_angstrom": {"symbols": ["Co", "Co", "Co", "Co", "Co", "Co", "Co", "Co", "Co", "Co", "Co", "Co", "Co", "Co", "Co", "Co", "Co", "Co", "Co", "Co", "Co", "Co", "Co", "Co", "Co", "Co", "Co", "Co", "Co", "Co", "Co", "Co", "Co", "Co", "Co", "Co", "Co", "Co", "Zn", "Co", "Co", "Co", "Co", "Co", "Co", "Co", "Co", "Co", "Co", "Co", "Co", "Co", "Co", "Co", "Co", "Co", "Co", "Co", "Co", "Co", "Co", "Co", "Co", "Co", "Co", "Co", "Co", "Co", "Co", "Co", "Co", "Co", "Co", "Co", "Co", "Co", "Co", "Co", "Co", "Co", "Co", "Co", "Co", "Co"], "cell": [[6.178, 2.140122, 0.0], [1.2356, 6.420366, 0.0], [1.2356, -3.56687, 24.167073]], "positions": [[3.051144, 3.146533, 21.199779], [8.052459, 4.653494, 19.233029], [3.046721, -1.144056, 21.150258], [1.774692, -1.795426, 19.202185], [4.243565, 1.005798, 21.183392], [3.029973, 0.277553, 19.160618], [5.519274, 3.1134, 21.177054], [4.290808, 2.435485, 19.211621], [5.497781, -1.155228, 21.182108], [5.519669, 4.468184, 19.18135], [6.719633, 0.979756, 21.174798], [5.397299, 0.273285, 19.212473], [7.968208, 3.135134, 21.154342], [6.783673, 2.420209, 19.144452], [0.532615, 0.262204, 1.008559], [7.961597, 4.543376, 23.185468], [1.766618, 2.396459, 1.010618], [1.7801, -1.871079, 23.192891], [3.005568, 4.529805, 1.01133], [3.009793, 0.260734, 23.197035], [4.244938, 6.674894, 1.023272], [4.254073, 2.402768, 23.210587], [4.244946, 2.393953, 0.997186], [4.243195, -1.877968, 23.201522], [5.48283, 4.542983, 0.964599], [5.483656, 0.264979, 23.189068], [6.715174, 6.674651, 1.00554], [6.724251, 2.410353, 23.197446], [0.502322, 0.145263, 5.039233], [5.464819, 1.659118, 3.018082], [1.751396, 2.390698, 5.015748], [0.542218, 1.658675, 3.022328], [3.036576, 4.419695, 4.955304], [1.756337, 3.828669, 3.030849], [2.893412, 0.352531, 5.005969], [2.995778, 5.949618, 3.019545], [4.26132, 2.376203, 4.997669], [3.010756, 1.704369, 3.011274], [5.488871, 4.591982, 5.058282], [4.266138, 3.824391, 2.968876], [6.710871, 6.696085, 5.060981], [5.460775, 5.973725, 3.009661], [1.42151, -1.607061, 15.122743], [6.255432, 0.343462, 17.110308], [4.937813, 3.933908, 15.132276], [3.523148, 3.660313, 17.150149], [7.210612, 2.96997, 15.099323], [5.74659, 2.799221, 17.094568], [3.325446, -0.039648, 15.11751], [1.916397, -0.290566, 17.085891], [6.874151, 5.447794, 15.117832], [4.209641, -1.080372, 17.083715], [2.980553, 2.388301, 15.144726], [7.664962, 4.233426, 17.059291], [5.278992, 1.453133, 15.150419], [3.865947, 1.262433, 17.141346], [2.653549, 4.855428, 11.124718], [6.179938, 0.37095, 13.099255], [4.943552, 3.932529, 11.132385], [3.526789, 3.722657, 13.090087], [7.238795, 3.022959, 11.13561], [5.820102, 2.809014, 13.092515], [3.363249, -0.036873, 11.125954], [1.946498, -0.251606, 13.082608], [6.899763, 5.463543, 11.143829], [5.472153, 5.253646, 13.0939], [3.011779, 2.401548, 11.136256], [1.591741, 2.193293, 13.106704], [5.297943, 1.487825, 11.132508], [3.887347, 1.284481, 13.094637], [2.598833, 4.944376, 7.11804], [7.40971, 6.790138, 9.098673], [4.896068, 3.883814, 7.208968], [3.520492, 3.755713, 9.098026], [1.138994, 0.945069, 7.108828], [5.864475, 2.812255, 9.093357], [4.705618, 6.325457, 7.150226], [1.973817, -0.227575, 9.097434], [6.909213, 5.45082, 7.128117], [5.498088, 5.248491, 9.134295], [3.019891, 2.420735, 7.050771], [1.621556, 2.220815, 9.096277], [5.313265, 1.528856, 7.104883], [3.892691, 1.307117, 9.072913]]}}], "run_times": ["r²SCAN lattice constants in the DFT code (2 atoms): 114 s on 16 vCPUs (AMD EPYC).", "r²SCAN equation of state in the DFT code (2 atoms): 35 s on 16 vCPUs (AMD EPYC).", "vibrations with the learned potential PET-OMat (96 atoms): 72 s on 16 vCPUs (AMD EPYC).", "search for sites, and vibrations, with the learned potential PET-OMat, 4 runs (80 to 96 atoms): 88 to 276 s each on 16 vCPUs (AMD EPYC).", "r²SCAN relaxation, 13 runs (80 to 96 atoms): 153 to 4,475 s each on 60 vCPUs (AMD EPYC, Intel Xeon).", "search for the boundary's structure with the learned potential PET-OMat, 3 runs (80 to 96 atoms): 78 to 117 s each on 16 vCPUs (Intel Xeon).", "r²SCAN relaxation (84 atoms): 2,105 s on 16 vCPUs (Intel Xeon)."]}